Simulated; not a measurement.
{"material": "Na in Al at 400 K", "family": "solutes at the grain boundaries of a chip's metals", "design": {"metal": "Al", "solute": "Na", "kelvin": 400}, "subject": "A solute's segregation to high-angle grain boundaries of a metal", "method": "The DFT code: r²SCAN with PAW at 420 eV and Gaussian smearing of 0.2 eV, extrapolated to none, with spin where the host is Ni, and a starting spin on solutes that may keep one. One solute lies in a cube of 108 atoms, or at one of three high-angle boundaries in a periodic bicrystal of 88 to 100. The learned potential PET-OMat (or PET-MAD, for O and F in Ni) picks up to four sites at each, and DFT relaxes them. The boundaries' widths, the harmonic vibrations and the thermal expansion come from such a potential. White and Coghlan's isotherm combines the sites. Each energy is corrected, from DFT's stress, for the strain that the cell would release if the grain could swell or the boundary widen. The boundary's stiffness is the potential's.", "check_against_measurements": {"summary": "Fourteen pairs, eleven in Cu or Ni and one each in Al, Pt and Nb, were compared with tracer diffusion, Auger spectra, microanalysis and boundary energies (among them Divinski and co-workers' on Ag, Bi, Ge and Ni in Cu), whose methods can differ by 0.3 eV, and by 0.9 for Fe in Cu. The change between two solutes, which was tested only in Cu and Ni, was 0.28 eV off, against 0.46 for predicting no change (in Cu alone, 0.27 against 0.34), with 17 of 18 large changes in the right direction, and our values were on average 0.2 eV too strong, and up to 0.5, or 0.7 for Co in Nb, a metal that isn't offered because one of our boundaries in it is unsound. The measured values were about 0.6 of ours, so the error grows with the strength, and none stronger than −1.1 eV was checked outside Fe. In Fe, which isn't offered, ten pairs did worse than predicting no change (0.55 against 0.35). Six more pairs, whose measurements are probably only bounds, came out 0.2 to 0.7 eV stronger than those, and nothing checks a solute in Ag, the deepest site or the added volume. The clean boundaries' energies, which the reports print, failed a check against hot metals (0.92 J/m² in Cu, against 0.63).", "properties": {"free energy of segregation to the boundaries": {"bar": "missed, with an error in a change of 0.28 eV on the fourteen pairs that we picked after seeing the measurements and before calculating, which is just at the bar and beats the 0.46 of predicting no change, and of 0.47 eV, with 12 of 18 large changes in the right direction, under the rules as first written, where predicting no change gives 0.39", "least_change_taken_as_resolved": "0.55 eV"}}, "failed": {"a clean boundary's energy": "an error in a change of 0.60 in the logarithm, against a bar of 0.30 and 0.50 for predicting no change"}}, "limits": "Three ordered boundaries stand for a polycrystal's. The sites fill independently, so solutes neither attract nor repel one another, beyond their own images 7 to 10 Å away. Whether the solute would dissolve or precipitate isn't tested. A site is set aside if the boundary rebuilds around it and stays so without the solute. In the small cell one grain can slide about 1 Å towards a solute. Such sites are kept, and their number is rough. A solute with no preference comes out near −0.05 eV, since the sites that are counted can make several monolayers. A solute with spin starts from one state in each cell, and no lower one is sought. In test cells of non-magnetic metals, of which only Cu's had a grain boundary, other starts lowered none by more than 0.13 eV, except Co in Au (0.7 eV).", "values": [{"property": "volume that one dissolved atom adds", "value": 9.486, "unit": "Å³"}, {"property": "free energy of segregation to the boundaries", "value": -0.861, "unit": "eV"}, {"property": "segregation energy at the deepest site that was calculated", "value": -0.92, "unit": "eV"}], "free_energy_of_segregation_eV_by_kelvin": {"400": -0.861, "500": -0.851, "600": -0.841, "700": -0.832, "800": -0.824, "900": -0.818}, "report": "Al is fcc here, with a = 3.993 Å and a bulk modulus of 92 GPa.\nIn the grain, Na (in place of one Al, 12 neighbours at 2.88 Å and the next at 3.99) changes the volume by +9.49 Å³, or +60% of one Al atom's. The learned potential PET-OMat relaxed that cell, and r²SCAN relaxed it further.\nThe energy to move one Na from the grain to each site, without vibrations, so that a negative one attracts it. The learned potential PET-OMat picked and first relaxed these sites, and r²SCAN in the DFT code relaxed them further wherever its forces asked for that. A site's number names a place in that clean boundary, and is the same for every solute in this metal. Its count can take in other sites that are nearly alike.\n  Σ5(210) tilt, clean 0.66 J/m² at 0 K:\n    -0.92 eV, counted as 5.6 sites/nm² (in place of one Al, 0.1 Å from site 2, 12 neighbours at 3.02–3.08 Å and the next at 3.99)\n    -0.68 eV, counted as 5.6 sites/nm² (in place of one Al, 0.7 Å from site 3, 15 neighbours at 2.84–3.58 Å and the next at 4.03)\n    -0.68 eV, counted as 5.6 sites/nm² (in place of one Al, 0.6 Å from site 3, 15 neighbours at 2.85–3.63 Å and the next at 4.01)\n  Σ9(221) tilt, clean 0.61 J/m² at 0 K:\n    -0.86 eV, counted as 8.4 sites/nm² (in place of one Al, 0.4 Å from site 5, with like sites only 2.82 Å apart, 14 neighbours at 2.89–3.32 Å and the next at 4.31), with an unstable mode in the potential\n    -0.45 eV, counted as 8.4 sites/nm² (in place of one Al, 0.5 Å from site 3, with like sites only 2.82 Å apart, 15 neighbours at 2.68–3.68 Å and the next at 4.22)\n    -0.45 eV, counted as 8.4 sites/nm² (in place of one Al, 0.5 Å from site 2, with like sites only 2.82 Å apart, 15 neighbours at 2.68–3.66 Å and the next at 4.27)\n    Sites set aside, since the metal stayed rebuilt in the potential once the solute was gone: 1.\n  Σ5(100) twist, clean 0.49 J/m² at 0 K:\n    -0.54 eV, counted as 5.0 sites/nm² (in place of one Al, 0.0 Å from site 2, 12 neighbours at 2.95–3.01 Å and the next at 3.95)\n    -0.22 eV, counted as 20.1 sites/nm² (in place of one Al, 0.4 Å from site 1, with like sites only 2.62 Å apart, 12 neighbours at 2.74–3.42 Å and the next at 3.73)\n    +0.02 eV, counted as 22.6 sites/nm² (in place of one Al, 0.0 Å from site 5, 12 neighbours at 2.87–2.88 Å and the next at 3.95)\nTo the three boundaries together, at 400 K and a quarter of a monolayer, the free energy of segregation is -0.86 eV. It would be -0.80 without the vibrations and thermal expansion, which are the learned potential's, on the structures that it relaxed.\nThe isotherm gives every solute a lone atom's energy, even on neighbouring sites. If only every second one could fill where like sites are marked as close, and no site but those listed, the free energy would be -0.66 eV.", "cells": [{"cell": "clean grain", "dft_version": "0.2.0", "k_mesh": [8, 8, 8], "energy_eV": -58364.29508489518, "stress_GPa": [[-0.036, 0.0, -0.0], [0.0, -0.036, 0.0], [-0.0, 0.0, -0.036]], "total_site_moment_bohr_magnetons": 0.0, "start_made_by": "the ideal lattice", "start_angstrom": {"symbols": ["Al", "Al", "Al", "Al", "Al", "Al", "Al", "Al", "Al", "Al", "Al", "Al", "Al", "Al", "Al", "Al", "Al", "Al", "Al", "Al", "Al", "Al", "Al", "Al", "Al", "Al", "Al", "Al", "Al", "Al", "Al", "Al", "Al", "Al", "Al", "Al", "Al", "Al", "Al", "Al", "Al", "Al", "Al", "Al", "Al", "Al", "Al", "Al", "Al", "Al", "Al", "Al", "Al", "Al", "Al", "Al", "Al", "Al", "Al", "Al", "Al", "Al", "Al", "Al", "Al", "Al", "Al", "Al", "Al", "Al", "Al", "Al", "Al", "Al", "Al", "Al", "Al", "Al", "Al", "Al", "Al", "Al", "Al", "Al", "Al", "Al", "Al", "Al", "Al", "Al", "Al", "Al", "Al", "Al", "Al", "Al", "Al", "Al", "Al", "Al", "Al", "Al", "Al", "Al", "Al", "Al", "Al", "Al"], "cell": [[11.9796, 0.0, 0.0], [0.0, 11.9796, 0.0], [0.0, 0.0, 11.9796]], "positions": [[0.0, 0.0, 0.0], [0.0, 1.9966, 1.9966], [1.9966, 0.0, 1.9966], [1.9966, 1.9966, 0.0], [0.0, 0.0, 3.9932], [0.0, 1.9966, 5.9898], [1.9966, 0.0, 5.9898], [1.9966, 1.9966, 3.9932], [0.0, 0.0, 7.9864], [0.0, 1.9966, 9.983], [1.9966, 0.0, 9.983], [1.9966, 1.9966, 7.9864], [0.0, 3.9932, 0.0], [0.0, 5.9898, 1.9966], [1.9966, 3.9932, 1.9966], [1.9966, 5.9898, 0.0], [0.0, 3.9932, 3.9932], [0.0, 5.9898, 5.9898], [1.9966, 3.9932, 5.9898], [1.9966, 5.9898, 3.9932], [0.0, 3.9932, 7.9864], [0.0, 5.9898, 9.983], [1.9966, 3.9932, 9.983], [1.9966, 5.9898, 7.9864], [0.0, 7.9864, 0.0], [0.0, 9.983, 1.9966], [1.9966, 7.9864, 1.9966], [1.9966, 9.983, 0.0], [0.0, 7.9864, 3.9932], [0.0, 9.983, 5.9898], [1.9966, 7.9864, 5.9898], [1.9966, 9.983, 3.9932], [0.0, 7.9864, 7.9864], [0.0, 9.983, 9.983], [1.9966, 7.9864, 9.983], [1.9966, 9.983, 7.9864], [3.9932, 0.0, 0.0], [3.9932, 1.9966, 1.9966], [5.9898, 0.0, 1.9966], [5.9898, 1.9966, 0.0], [3.9932, 0.0, 3.9932], [3.9932, 1.9966, 5.9898], [5.9898, 0.0, 5.9898], [5.9898, 1.9966, 3.9932], [3.9932, 0.0, 7.9864], [3.9932, 1.9966, 9.983], [5.9898, 0.0, 9.983], [5.9898, 1.9966, 7.9864], [3.9932, 3.9932, 0.0], [3.9932, 5.9898, 1.9966], [5.9898, 3.9932, 1.9966], [5.9898, 5.9898, 0.0], [3.9932, 3.9932, 3.9932], [3.9932, 5.9898, 5.9898], [5.9898, 3.9932, 5.9898], [5.9898, 5.9898, 3.9932], [3.9932, 3.9932, 7.9864], [3.9932, 5.9898, 9.983], [5.9898, 3.9932, 9.983], [5.9898, 5.9898, 7.9864], [3.9932, 7.9864, 0.0], [3.9932, 9.983, 1.9966], [5.9898, 7.9864, 1.9966], [5.9898, 9.983, 0.0], [3.9932, 7.9864, 3.9932], [3.9932, 9.983, 5.9898], [5.9898, 7.9864, 5.9898], [5.9898, 9.983, 3.9932], [3.9932, 7.9864, 7.9864], [3.9932, 9.983, 9.983], [5.9898, 7.9864, 9.983], [5.9898, 9.983, 7.9864], [7.9864, 0.0, 0.0], [7.9864, 1.9966, 1.9966], [9.983, 0.0, 1.9966], [9.983, 1.9966, 0.0], [7.9864, 0.0, 3.9932], [7.9864, 1.9966, 5.9898], [9.983, 0.0, 5.9898], [9.983, 1.9966, 3.9932], [7.9864, 0.0, 7.9864], [7.9864, 1.9966, 9.983], [9.983, 0.0, 9.983], [9.983, 1.9966, 7.9864], [7.9864, 3.9932, 0.0], [7.9864, 5.9898, 1.9966], [9.983, 3.9932, 1.9966], [9.983, 5.9898, 0.0], [7.9864, 3.9932, 3.9932], [7.9864, 5.9898, 5.9898], [9.983, 3.9932, 5.9898], [9.983, 5.9898, 3.9932], [7.9864, 3.9932, 7.9864], [7.9864, 5.9898, 9.983], [9.983, 3.9932, 9.983], [9.983, 5.9898, 7.9864], [7.9864, 7.9864, 0.0], [7.9864, 9.983, 1.9966], [9.983, 7.9864, 1.9966], [9.983, 9.983, 0.0], [7.9864, 7.9864, 3.9932], [7.9864, 9.983, 5.9898], [9.983, 7.9864, 5.9898], [9.983, 9.983, 3.9932], [7.9864, 7.9864, 7.9864], [7.9864, 9.983, 9.983], [9.983, 7.9864, 9.983], [9.983, 9.983, 7.9864]]}, "relaxed_by_dft_angstrom": {"symbols": ["Al", "Al", "Al", "Al", "Al", "Al", "Al", "Al", "Al", "Al", "Al", "Al", "Al", "Al", "Al", "Al", "Al", "Al", "Al", "Al", "Al", "Al", "Al", "Al", "Al", "Al", "Al", "Al", "Al", "Al", "Al", "Al", "Al", "Al", "Al", "Al", "Al", "Al", "Al", "Al", "Al", "Al", "Al", "Al", "Al", "Al", "Al", "Al", "Al", "Al", "Al", "Al", "Al", "Al", "Al", "Al", "Al", "Al", "Al", "Al", "Al", "Al", "Al", "Al", "Al", "Al", "Al", "Al", "Al", "Al", "Al", "Al", "Al", "Al", "Al", "Al", "Al", "Al", "Al", "Al", "Al", "Al", "Al", "Al", "Al", "Al", "Al", "Al", "Al", "Al", "Al", "Al", "Al", "Al", "Al", "Al", "Al", "Al", "Al", "Al", "Al", "Al", "Al", "Al", "Al", "Al", "Al", "Al"], "cell": [[11.9796, 0.0, 0.0], [0.0, 11.9796, 0.0], [0.0, 0.0, 11.9796]], "positions": [[0.0, 0.0, -0.0], [0.0, 1.9966, 1.9966], [1.9966, 0.0, 1.9966], [1.9966, 1.9966, -0.0], [0.0, 0.0, 3.9932], [0.0, 1.9966, 5.9898], [1.9966, 0.0, 5.9898], [1.9966, 1.9966, 3.9932], [0.0, 0.0, 7.9864], [0.0, 1.9966, 9.983], [1.9966, 0.0, 9.983], [1.9966, 1.9966, 7.9864], [0.0, 3.9932, -0.0], [0.0, 5.9898, 1.9966], [1.9966, 3.9932, 1.9966], [1.9966, 5.9898, -0.0], [0.0, 3.9932, 3.9932], [0.0, 5.9898, 5.9898], [1.9966, 3.9932, 5.9898], [1.9966, 5.9898, 3.9932], [0.0, 3.9932, 7.9864], [0.0, 5.9898, 9.983], [1.9966, 3.9932, 9.983], [1.9966, 5.9898, 7.9864], [0.0, 7.9864, -0.0], [0.0, 9.983, 1.9966], [1.9966, 7.9864, 1.9966], [1.9966, 9.983, -0.0], [0.0, 7.9864, 3.9932], [0.0, 9.983, 5.9898], [1.9966, 7.9864, 5.9898], [1.9966, 9.983, 3.9932], [0.0, 7.9864, 7.9864], [0.0, 9.983, 9.983], [1.9966, 7.9864, 9.983], [1.9966, 9.983, 7.9864], [3.9932, 0.0, -0.0], [3.9932, 1.9966, 1.9966], [5.9898, 0.0, 1.9966], [5.9898, 1.9966, -0.0], [3.9932, 0.0, 3.9932], [3.9932, 1.9966, 5.9898], [5.9898, 0.0, 5.9898], [5.9898, 1.9966, 3.9932], [3.9932, 0.0, 7.9864], [3.9932, 1.9966, 9.983], [5.9898, 0.0, 9.983], [5.9898, 1.9966, 7.9864], [3.9932, 3.9932, -0.0], [3.9932, 5.9898, 1.9966], [5.9898, 3.9932, 1.9966], [5.9898, 5.9898, -0.0], [3.9932, 3.9932, 3.9932], [3.9932, 5.9898, 5.9898], [5.9898, 3.9932, 5.9898], [5.9898, 5.9898, 3.9932], [3.9932, 3.9932, 7.9864], [3.9932, 5.9898, 9.983], [5.9898, 3.9932, 9.983], [5.9898, 5.9898, 7.9864], [3.9932, 7.9864, -0.0], [3.9932, 9.983, 1.9966], [5.9898, 7.9864, 1.9966], [5.9898, 9.983, -0.0], [3.9932, 7.9864, 3.9932], [3.9932, 9.983, 5.9898], [5.9898, 7.9864, 5.9898], [5.9898, 9.983, 3.9932], [3.9932, 7.9864, 7.9864], [3.9932, 9.983, 9.983], [5.9898, 7.9864, 9.983], [5.9898, 9.983, 7.9864], [7.9864, 0.0, -0.0], [7.9864, 1.9966, 1.9966], [9.983, 0.0, 1.9966], [9.983, 1.9966, -0.0], [7.9864, 0.0, 3.9932], [7.9864, 1.9966, 5.9898], [9.983, 0.0, 5.9898], [9.983, 1.9966, 3.9932], [7.9864, 0.0, 7.9864], [7.9864, 1.9966, 9.983], [9.983, 0.0, 9.983], [9.983, 1.9966, 7.9864], [7.9864, 3.9932, -0.0], [7.9864, 5.9898, 1.9966], [9.983, 3.9932, 1.9966], [9.983, 5.9898, -0.0], [7.9864, 3.9932, 3.9932], [7.9864, 5.9898, 5.9898], [9.983, 3.9932, 5.9898], [9.983, 5.9898, 3.9932], [7.9864, 3.9932, 7.9864], [7.9864, 5.9898, 9.983], [9.983, 3.9932, 9.983], [9.983, 5.9898, 7.9864], [7.9864, 7.9864, -0.0], [7.9864, 9.983, 1.9966], [9.983, 7.9864, 1.9966], [9.983, 9.983, -0.0], [7.9864, 7.9864, 3.9932], [7.9864, 9.983, 5.9898], [9.983, 7.9864, 5.9898], [9.983, 9.983, 3.9932], [7.9864, 7.9864, 7.9864], [7.9864, 9.983, 9.983], [9.983, 7.9864, 9.983], [9.983, 9.983, 7.9864]]}}, {"cell": "grain with one Na", "site": "in place of one Al, 12 neighbours at 2.88 Å and the next at 3.99", "energy_from_the_grain_eV": 0.0, "k_mesh": [8, 8, 8], "energy_eV": -59311.392685065344, "stress_GPa": [[-0.5425, 0.0, -0.0], [0.0, -0.5425, -0.0], [-0.0, -0.0, -0.5425]], "total_site_moment_bohr_magnetons": 0.0, "start_made_by": "relaxation in the learned potential PET-OMat", "start_angstrom": {"symbols": ["Na", "Al", "Al", "Al", "Al", "Al", "Al", "Al", "Al", "Al", "Al", "Al", "Al", "Al", "Al", "Al", "Al", "Al", "Al", "Al", "Al", "Al", "Al", "Al", "Al", "Al", "Al", "Al", "Al", "Al", "Al", "Al", "Al", "Al", "Al", "Al", "Al", "Al", "Al", "Al", "Al", "Al", "Al", "Al", "Al", "Al", "Al", "Al", "Al", "Al", "Al", "Al", "Al", "Al", "Al", "Al", "Al", "Al", "Al", "Al", "Al", "Al", "Al", "Al", "Al", "Al", "Al", "Al", "Al", "Al", "Al", "Al", "Al", "Al", "Al", "Al", "Al", "Al", "Al", "Al", "Al", "Al", "Al", "Al", "Al", "Al", "Al", "Al", "Al", "Al", "Al", "Al", "Al", "Al", "Al", "Al", "Al", "Al", "Al", "Al", "Al", "Al", "Al", "Al", "Al", "Al", "Al", "Al"], "cell": [[11.9796, 0.0, 0.0], [0.0, 11.9796, 0.0], [0.0, 0.0, 11.9796]], "positions": [[0.001141, 0.002503, 0.005775], [0.001141, 2.046529, 2.049801], [2.045167, 0.002503, 2.049801], [2.045167, 2.046529, 0.005775], [0.001141, 0.002503, 3.991232], [0.001141, 1.996403, 5.995575], [1.995041, 0.002503, 5.995575], [2.008893, 2.010255, 4.017192], [0.001141, 0.002503, 7.999918], [0.001141, 2.046529, 9.941349], [2.045167, 0.002503, 9.941349], [2.008893, 2.010255, 7.973959], [0.001141, 3.98796, 0.005775], [0.001141, 5.992303, 1.999674], [2.008893, 4.01392, 2.013527], [1.995041, 5.992303, 0.005775], [0.001141, 4.005304, 4.008576], [0.001141, 5.992303, 5.995575], [1.997457, 3.999708, 5.995575], [1.997457, 5.992303, 4.00298], [0.001141, 4.005304, 7.982574], [0.001141, 5.992303, 9.991476], [2.008893, 4.01392, 9.977624], [1.997457, 5.992303, 7.98817], [0.001141, 7.996646, 0.005775], [0.001141, 9.938077, 2.049801], [2.008893, 7.970687, 2.013527], [2.045167, 9.938077, 0.005775], [0.001141, 7.979302, 4.008576], [0.001141, 9.988204, 5.995575], [1.997457, 7.984898, 5.995575], [2.008893, 9.974352, 4.017192], [0.001141, 7.979302, 7.982574], [0.001141, 9.938077, 9.941349], [2.008893, 7.970687, 9.977624], [2.008893, 9.974352, 7.973959], [3.986598, 0.002503, 0.005775], [4.012558, 2.010255, 2.013527], [5.990941, 0.002503, 1.999674], [5.990941, 1.996403, 0.005775], [4.003942, 0.002503, 4.008576], [3.998347, 1.998818, 5.995575], [5.990941, 0.002503, 5.995575], [5.990941, 1.998818, 4.00298], [4.003942, 0.002503, 7.982574], [4.012558, 2.010255, 9.977624], [5.990941, 0.002503, 9.991476], [5.990941, 1.998818, 7.98817], [4.003942, 4.005304, 0.005775], [3.998347, 5.992303, 2.00209], [5.990941, 3.999708, 2.00209], [5.990941, 5.992303, 0.005775], [3.998963, 4.000324, 4.003596], [3.993796, 5.992303, 5.995575], [5.990941, 3.995157, 5.995575], [5.990941, 5.992303, 3.998429], [3.998963, 4.000324, 7.987554], [3.998347, 5.992303, 9.98906], [5.990941, 3.999708, 9.98906], [5.990941, 5.992303, 7.992721], [4.003942, 7.979302, 0.005775], [4.012558, 9.974352, 2.013527], [5.990941, 7.984898, 2.00209], [5.990941, 9.988204, 0.005775], [3.998963, 7.984282, 4.003596], [3.998347, 9.985788, 5.995575], [5.990941, 7.989449, 5.995575], [5.990941, 9.985788, 4.00298], [3.998963, 7.984282, 7.987554], [4.012558, 9.974352, 9.977624], [5.990941, 7.984898, 9.98906], [5.990941, 9.985788, 7.98817], [7.995285, 0.002503, 0.005775], [7.969325, 2.010255, 2.013527], [9.936716, 0.002503, 2.049801], [9.936716, 2.046529, 0.005775], [7.977941, 0.002503, 4.008576], [7.983536, 1.998818, 5.995575], [9.986842, 0.002503, 5.995575], [9.97299, 2.010255, 4.017192], [7.977941, 0.002503, 7.982574], [7.969325, 2.010255, 9.977624], [9.936716, 0.002503, 9.941349], [9.97299, 2.010255, 7.973959], [7.977941, 4.005304, 0.005775], [7.983536, 5.992303, 2.00209], [9.97299, 4.01392, 2.013527], [9.986842, 5.992303, 0.005775], [7.98292, 4.000324, 4.003596], [7.988087, 5.992303, 5.995575], [9.984426, 3.999708, 5.995575], [9.984426, 5.992303, 4.00298], [7.98292, 4.000324, 7.987554], [7.983536, 5.992303, 9.98906], [9.97299, 4.01392, 9.977624], [9.984426, 5.992303, 7.98817], [7.977941, 7.979302, 0.005775], [7.969325, 9.974352, 2.013527], [9.97299, 7.970687, 2.013527], [9.936716, 9.938077, 0.005775], [7.98292, 7.984282, 4.003596], [7.983536, 9.985788, 5.995575], [9.984426, 7.984898, 5.995575], [9.97299, 9.974352, 4.017192], [7.98292, 7.984282, 7.987554], [7.969325, 9.974352, 9.977624], [9.97299, 7.970687, 9.977624], [9.97299, 9.974352, 7.973959]]}, "relaxed_by_dft_angstrom": {"symbols": ["Na", "Al", "Al", "Al", "Al", "Al", "Al", "Al", "Al", "Al", "Al", "Al", "Al", "Al", "Al", "Al", "Al", "Al", "Al", "Al", "Al", "Al", "Al", "Al", "Al", "Al", "Al", "Al", "Al", "Al", "Al", "Al", "Al", "Al", "Al", "Al", "Al", "Al", "Al", "Al", "Al", "Al", "Al", "Al", "Al", "Al", "Al", "Al", "Al", "Al", "Al", "Al", "Al", "Al", "Al", "Al", "Al", "Al", "Al", "Al", "Al", "Al", "Al", "Al", "Al", "Al", "Al", "Al", "Al", "Al", "Al", "Al", "Al", "Al", "Al", "Al", "Al", "Al", "Al", "Al", "Al", "Al", "Al", "Al", "Al", "Al", "Al", "Al", "Al", "Al", "Al", "Al", "Al", "Al", "Al", "Al", "Al", "Al", "Al", "Al", "Al", "Al", "Al", "Al", "Al", "Al", "Al", "Al"], "cell": [[11.9796, 0.0, 0.0], [0.0, 11.9796, 0.0], [0.0, 0.0, 11.9796]], "positions": [[0.001141, 0.002503, 0.005775], [0.001141, 2.037612, 2.040884], [2.03625, 0.002503, 2.040884], [2.03625, 2.037612, 0.005775], [0.001141, 0.002503, 3.995404], [0.001141, 1.998299, 5.995575], [1.996938, 0.002503, 5.995575], [2.005761, 2.007123, 4.012395], [0.001141, 0.002503, 7.995746], [0.001141, 2.037612, 9.950267], [2.03625, 0.002503, 9.950267], [2.005761, 2.007123, 7.978755], [0.001141, 3.992132, 0.005775], [0.001141, 5.992303, 2.001571], [2.005761, 4.009123, 2.010395], [1.996938, 5.992303, 0.005775], [0.001141, 4.004124, 4.007396], [0.001141, 5.992303, 5.995575], [1.998476, 3.998985, 5.995575], [1.998476, 5.992303, 4.002257], [0.001141, 4.004124, 7.983754], [0.001141, 5.992303, 9.989579], [2.005761, 4.009123, 9.980755], [1.998476, 5.992303, 7.988893], [0.001141, 7.992475, 0.005775], [0.001141, 9.946995, 2.040884], [2.005761, 7.975483, 2.010395], [2.03625, 9.946995, 0.005775], [0.001141, 7.980482, 4.007396], [0.001141, 9.986307, 5.995575], [1.998476, 7.985621, 5.995575], [2.005761, 9.977483, 4.012395], [0.001141, 7.980482, 7.983754], [0.001141, 9.946995, 9.950267], [2.005761, 7.975483, 9.980755], [2.005761, 9.977483, 7.978755], [3.99077, 0.002503, 0.005775], [4.007761, 2.007123, 2.010395], [5.990941, 0.002503, 2.001571], [5.990941, 1.998299, 0.005775], [4.002762, 0.002503, 4.007396], [3.997623, 1.999838, 5.995575], [5.990941, 0.002503, 5.995575], [5.990941, 1.999838, 4.002257], [4.002762, 0.002503, 7.983754], [4.007761, 2.007123, 9.980755], [5.990941, 0.002503, 9.989579], [5.990941, 1.999838, 7.988893], [4.002762, 4.004124, 0.005775], [3.997623, 5.992303, 2.00311], [5.990941, 3.998985, 2.00311], [5.990941, 5.992303, 0.005775], [3.998551, 3.999912, 4.003184], [3.994388, 5.992303, 5.995575], [5.990941, 3.99575, 5.995575], [5.990941, 5.992303, 3.999022], [3.998551, 3.999912, 7.987966], [3.997623, 5.992303, 9.98804], [5.990941, 3.998985, 9.98804], [5.990941, 5.992303, 7.992128], [4.002762, 7.980482, 0.005775], [4.007761, 9.977483, 2.010395], [5.990941, 7.985621, 2.00311], [5.990941, 9.986307, 0.005775], [3.998551, 7.984694, 4.003184], [3.997623, 9.984768, 5.995575], [5.990941, 7.988856, 5.995575], [5.990941, 9.984768, 4.002257], [3.998551, 7.984694, 7.987966], [4.007761, 9.977483, 9.980755], [5.990941, 7.985621, 9.98804], [5.990941, 9.984768, 7.988893], [7.991113, 0.002503, 0.005775], [7.974121, 2.007123, 2.010395], [9.945633, 0.002503, 2.040884], [9.945633, 2.037612, 0.005775], [7.97912, 0.002503, 4.007396], [7.984259, 1.999838, 5.995575], [9.984945, 0.002503, 5.995575], [9.976122, 2.007123, 4.012395], [7.97912, 0.002503, 7.983754], [7.974121, 2.007123, 9.980755], [9.945633, 0.002503, 9.950267], [9.976122, 2.007123, 7.978755], [7.97912, 4.004124, 0.005775], [7.984259, 5.992303, 2.00311], [9.976122, 4.009123, 2.010395], [9.984945, 5.992303, 0.005775], [7.983332, 3.999912, 4.003184], [7.987495, 5.992303, 5.995575], [9.983407, 3.998985, 5.995575], [9.983407, 5.992303, 4.002257], [7.983332, 3.999912, 7.987966], [7.984259, 5.992303, 9.98804], [9.976122, 4.009123, 9.980755], [9.983407, 5.992303, 7.988893], [7.97912, 7.980482, 0.005775], [7.974121, 9.977483, 2.010395], [9.976122, 7.975483, 2.010395], [9.945633, 9.946995, 0.005775], [7.983332, 7.984694, 4.003184], [7.984259, 9.984768, 5.995575], [9.983407, 7.985621, 5.995575], [9.976122, 9.977483, 4.012395], [7.983332, 7.984694, 7.987966], [7.974121, 9.977483, 9.980755], [9.976122, 7.975483, 9.980755], [9.976122, 9.977483, 7.978755]]}}, {"cell": "clean Σ5(210) tilt boundary", "dft_version": "0.2.0", "k_mesh": [6, 6, 3], "energy_eV": -47550.19484533505, "stress_GPa": [[1.1474, -0.0081, -0.0305], [-0.0081, 1.0438, -0.0202], [-0.0305, -0.0202, -0.1638]], "total_site_moment_bohr_magnetons": 0.0, "start_made_by": "relaxation in the learned potential PET-OMat", "start_angstrom": {"symbols": ["Al", "Al", "Al", "Al", "Al", "Al", "Al", "Al", "Al", "Al", "Al", "Al", "Al", "Al", "Al", "Al", "Al", "Al", "Al", "Al", "Al", "Al", "Al", "Al", "Al", "Al", "Al", "Al", "Al", "Al", "Al", "Al", "Al", "Al", "Al", "Al", "Al", "Al", "Al", "Al", "Al", "Al", "Al", "Al", "Al", "Al", "Al", "Al", "Al", "Al", "Al", "Al", "Al", "Al", "Al", "Al", "Al", "Al", "Al", "Al", "Al", "Al", "Al", "Al", "Al", "Al", "Al", "Al", "Al", "Al", "Al", "Al", "Al", "Al", "Al", "Al", "Al", "Al", "Al", "Al", "Al", "Al", "Al", "Al", "Al", "Al", "Al", "Al"], "cell": [[7.9864, 0.0, 0.0], [0.0, 8.929067, 0.0], [1.963323, -0.967316, 20.647925]], "positions": [[3.969121, 7.983656, 16.327994], [3.970422, 5.319845, 17.03033], [1.972177, 7.093885, 17.963649], [1.97211, 4.444408, 18.904418], [3.968736, 6.201106, 19.753597], [9.958331, -0.945847, 20.659217], [2.005004, 1.803582, 0.916911], [4.00163, 3.560279, 1.76609], [4.001562, 0.910802, 2.706859], [2.003317, 2.684842, 3.640178], [2.004619, 0.021032, 4.342514], [1.979569, 6.159783, 15.052795], [3.98274, 8.010216, 13.777139], [1.985715, 0.882248, 13.066823], [1.986866, 7.1207, 12.142896], [3.984285, 0.014464, 11.191094], [7.97837, 6.23461, 10.335254], [1.989455, 7.990224, 9.479414], [3.986874, 0.883988, 8.527612], [3.988024, 7.122439, 7.603685], [1.990999, -0.005528, 6.893369], [3.99417, 1.844905, 5.617713], [5.965721, 3.519122, 16.327994], [5.967022, 0.855312, 17.03033], [3.968777, 2.629352, 17.963649], [3.96871, -0.020125, 18.904418], [5.965336, 1.736572, 19.753597], [3.968531, 3.518686, 20.659217], [4.001604, 6.268115, 0.916911], [5.99823, 8.024813, 1.76609], [5.998162, 5.375336, 2.706859], [3.999917, 7.149376, 3.640178], [4.001219, 4.485565, 4.342514], [3.976169, 1.695249, 15.052795], [5.97934, 3.545683, 13.777139], [3.982315, 5.346782, 13.066823], [3.983466, 2.656167, 12.142896], [5.980885, 4.478997, 11.191094], [1.98857, 1.770077, 10.335254], [3.986055, 3.52569, 9.479414], [5.983474, 5.348521, 8.527612], [5.984624, 2.657906, 7.603685], [3.987599, 4.459005, 6.893369], [5.99077, 6.309438, 5.617713], [7.962321, 7.983656, 16.327994], [7.963622, 5.319845, 17.03033], [5.965377, 7.093885, 17.963649], [5.96531, 4.444408, 18.904418], [7.961936, 6.201106, 19.753597], [5.965131, -0.945847, 20.659217], [5.998204, 1.803582, 0.916911], [7.99483, 3.560279, 1.76609], [7.994762, 0.910802, 2.706859], [5.996517, 2.684842, 3.640178], [5.997819, 0.021032, 4.342514], [5.972769, 6.159783, 15.052795], [7.97594, 8.010216, 13.777139], [5.978915, 0.882248, 13.066823], [5.980066, 7.1207, 12.142896], [7.977485, 0.014464, 11.191094], [3.98517, 6.23461, 10.335254], [5.982655, 7.990224, 9.479414], [7.980074, 0.883988, 8.527612], [7.981224, 7.122439, 7.603685], [5.984199, -0.005528, 6.893369], [7.98737, 1.844905, 5.617713], [1.972521, 3.519122, 16.327994], [1.973822, 0.855312, 17.03033], [7.961977, 2.629352, 17.963649], [7.96191, -0.020125, 18.904418], [1.972136, 1.736572, 19.753597], [7.961731, 3.518686, 20.659217], [7.994804, 6.268115, 0.916911], [2.00503, 8.024813, 1.76609], [2.004962, 5.375336, 2.706859], [7.993117, 7.149376, 3.640178], [7.994419, 4.485565, 4.342514], [7.969369, 1.695249, 15.052795], [1.98614, 3.545683, 13.777139], [7.975515, 5.346782, 13.066823], [7.976666, 2.656167, 12.142896], [1.987685, 4.478997, 11.191094], [5.98177, 1.770077, 10.335254], [7.979255, 3.52569, 9.479414], [1.990274, 5.348521, 8.527612], [1.991424, 2.657906, 7.603685], [7.980799, 4.459005, 6.893369], [1.99757, 6.309438, 5.617713]]}, "relaxed_by_dft_angstrom": {"symbols": ["Al", "Al", "Al", "Al", "Al", "Al", "Al", "Al", "Al", "Al", "Al", "Al", "Al", "Al", "Al", "Al", "Al", "Al", "Al", "Al", "Al", "Al", "Al", "Al", "Al", "Al", "Al", "Al", "Al", "Al", "Al", "Al", "Al", "Al", "Al", "Al", "Al", "Al", "Al", "Al", "Al", "Al", "Al", "Al", "Al", "Al", "Al", "Al", "Al", "Al", "Al", "Al", "Al", "Al", "Al", "Al", "Al", "Al", "Al", "Al", "Al", "Al", "Al", "Al", "Al", "Al", "Al", "Al", "Al", "Al", "Al", "Al", "Al", "Al", "Al", "Al", "Al", "Al", "Al", "Al", "Al", "Al", "Al", "Al", "Al", "Al", "Al", "Al"], "cell": [[7.9864, 0.0, 0.0], [0.0, 8.929067, 0.0], [1.963323, -0.967316, 20.647925]], "positions": [[3.97259, 7.97898, 16.325213], [3.972203, 5.308927, 17.015453], [1.974022, 7.07277, 17.953382], [1.972997, 4.421212, 18.898987], [3.969067, 6.188509, 19.753048], [9.958331, -0.945848, 20.659217], [2.004673, 1.816178, 0.91746], [4.000743, 3.583476, 1.771521], [3.999718, 0.931918, 2.717126], [2.001537, 2.695761, 3.655055], [2.00115, 0.025707, 4.345295], [1.978063, 6.17674, 15.056726], [3.980667, 8.007582, 13.782592], [1.9841, 0.87279, 13.089037], [1.985766, 7.104908, 12.143829], [3.983712, 0.001213, 11.19996], [7.97837, 6.234611, 10.335254], [1.990027, 8.003474, 9.470548], [3.987973, 0.89978, 8.526679], [3.98964, 7.131898, 7.581471], [1.993072, -0.002894, 6.887916], [3.995676, 1.827947, 5.613782], [5.96919, 3.514447, 16.325213], [5.968803, 0.844393, 17.015453], [3.970622, 2.608236, 17.953382], [3.969597, -0.043322, 18.898987], [5.965667, 1.723976, 19.753048], [3.968531, 3.518686, 20.659217], [4.001273, 6.280712, 0.91746], [5.997343, 8.04801, 1.771521], [5.996318, 5.396451, 2.717126], [3.998137, 7.160294, 3.655055], [3.99775, 4.490241, 4.345295], [3.974663, 1.712207, 15.056726], [5.977267, 3.543048, 13.782592], [3.9807, 5.337323, 13.089037], [3.982366, 2.640374, 12.143829], [5.980312, 4.465747, 11.19996], [1.98857, 1.770077, 10.335254], [3.986627, 3.538941, 9.470548], [5.984573, 5.364313, 8.526679], [5.98624, 2.667364, 7.581471], [3.989672, 4.461639, 6.887916], [5.992276, 6.292481, 5.613782], [7.96579, 7.97898, 16.325213], [7.965403, 5.308927, 17.015453], [5.967222, 7.07277, 17.953382], [5.966197, 4.421212, 18.898987], [7.962267, 6.188509, 19.753048], [5.965131, -0.945848, 20.659217], [5.997873, 1.816178, 0.91746], [7.993943, 3.583476, 1.771521], [7.992918, 0.931918, 2.717126], [5.994737, 2.695761, 3.655055], [5.99435, 0.025707, 4.345295], [5.971263, 6.17674, 15.056726], [7.973867, 8.007582, 13.782592], [5.9773, 0.87279, 13.089037], [5.978966, 7.104908, 12.143829], [7.976912, 0.001213, 11.19996], [3.98517, 6.234611, 10.335254], [5.983227, 8.003474, 9.470548], [7.981173, 0.89978, 8.526679], [7.98284, 7.131898, 7.581471], [5.986272, -0.002894, 6.887916], [7.988876, 1.827947, 5.613782], [1.97599, 3.514447, 16.325213], [1.975603, 0.844393, 17.015453], [7.963822, 2.608236, 17.953382], [7.962797, -0.043322, 18.898987], [1.972467, 1.723976, 19.753048], [7.961731, 3.518686, 20.659217], [7.994473, 6.280712, 0.91746], [2.004143, 8.04801, 1.771521], [2.003118, 5.396451, 2.717126], [7.991337, 7.160294, 3.655055], [7.99095, 4.490241, 4.345295], [7.967863, 1.712207, 15.056726], [1.984067, 3.543048, 13.782592], [7.9739, 5.337323, 13.089037], [7.975566, 2.640374, 12.143829], [1.987112, 4.465747, 11.19996], [5.98177, 1.770077, 10.335254], [7.979827, 3.538941, 9.470548], [1.991373, 5.364313, 8.526679], [1.99304, 2.667364, 7.581471], [7.982872, 4.461639, 6.887916], [1.999076, 6.292481, 5.613782]]}}, {"cell": "Σ5(210) tilt boundary with one Na", "site": "in place of one Al, 0.1 Å from site 2, 12 neighbours at 3.02–3.08 Å and the next at 3.99", "energy_from_the_grain_eV": -0.92, "k_mesh": [6, 6, 3], "energy_eV": -48498.19838026815, "stress_GPa": [[0.6031, -0.0055, -0.0323], [-0.0055, 0.3723, -0.0361], [-0.0323, -0.0361, -0.9665]], "total_site_moment_bohr_magnetons": 0.0, "start_made_by": "relaxation in the learned potential PET-OMat", "start_angstrom": {"symbols": ["Al", "Al", "Al", "Al", "Al", "Al", "Al", "Al", "Al", "Al", "Al", "Al", "Al", "Al", "Al", "Al", "Al", "Al", "Al", "Al", "Al", "Al", "Al", "Al", "Al", "Al", "Al", "Al", "Al", "Al", "Al", "Al", "Al", "Al", "Al", "Al", "Al", "Al", "Al", "Al", "Al", "Al", "Al", "Na", "Al", "Al", "Al", "Al", "Al", "Al", "Al", "Al", "Al", "Al", "Al", "Al", "Al", "Al", "Al", "Al", "Al", "Al", "Al", "Al", "Al", "Al", "Al", "Al", "Al", "Al", "Al", "Al", "Al", "Al", "Al", "Al", "Al", "Al", "Al", "Al", "Al", "Al", "Al", "Al", "Al", "Al", "Al", "Al"], "cell": [[7.9864, 0.0, 0.0], [0.0, 8.929067, 0.0], [1.963323, -0.967316, 20.647925]], "positions": [[3.968309, 7.980302, 16.332034], [3.969628, 5.306295, 17.004297], [1.971086, 7.071697, 17.942703], [1.970921, 4.420446, 18.884221], [3.967305, 6.191935, 19.732995], [9.951729, -0.940632, 20.633964], [2.003179, 1.813683, 0.890465], [4.010168, 3.569322, 1.750054], [4.004545, 0.93931, 2.700028], [1.999111, 2.654587, 3.606427], [1.998885, 0.021403, 4.34383], [1.976933, 6.184915, 15.070625], [3.985703, 8.016323, 13.801527], [1.987082, 0.876629, 13.124594], [1.989294, 7.113349, 12.177714], [3.994035, 0.012163, 11.235466], [7.97455, 6.239861, 10.39738], [1.99408, 8.030405, 9.525275], [3.997406, 0.916722, 8.558046], [3.943639, 7.14301, 7.70455], [1.993029, 0.004483, 6.904982], [3.946931, 1.829678, 5.622768], [5.968837, 3.517174, 16.326996], [5.967269, 0.844899, 17.005152], [3.968705, 2.604201, 17.935987], [3.967955, -0.040284, 18.88364], [5.965052, 1.723611, 19.734428], [3.96692, 3.508953, 20.619952], [4.009429, 6.280532, 0.86955], [5.995559, 8.054018, 1.75715], [5.993345, 5.380548, 2.702015], [3.949518, 7.159841, 3.541919], [3.880795, 4.468315, 4.323194], [3.973129, 1.72217, 15.070029], [5.980018, 3.550884, 13.795392], [3.983789, 5.342439, 13.120901], [3.986418, 2.644581, 12.172957], [5.983669, 4.466621, 11.227731], [1.99235, 1.772534, 10.379498], [3.999308, 3.533823, 9.503006], [5.986727, 5.356362, 8.552058], [5.987967, 2.716132, 7.530693], [3.878932, 4.449351, 6.921374], [5.991744, 6.191324, 5.623238], [7.961326, 7.982195, 16.332609], [7.962126, 5.309821, 17.00797], [5.963937, 7.072013, 17.943433], [5.965017, 4.420092, 18.882595], [7.960544, 6.19141, 19.732526], [5.968318, -0.940323, 20.633179], [5.996434, 1.816509, 0.911834], [7.981971, 3.569838, 1.750427], [7.982883, 0.940004, 2.700892], [5.991523, 2.735183, 3.716349], [5.990745, 0.072146, 4.33883], [5.970084, 6.187994, 15.069249], [7.975114, 8.015449, 13.801571], [5.980176, 0.880339, 13.117233], [5.982333, 7.113111, 12.172909], [7.974196, 0.011486, 11.234882], [3.995291, 6.241203, 10.395991], [5.986307, 8.014482, 9.494531], [7.97686, 0.918862, 8.559048], [8.032737, 7.14253, 7.709948], [5.989316, 0.05544, 6.910721], [8.036691, 1.829662, 5.621492], [1.967967, 3.515718, 16.333003], [1.970883, 0.843971, 17.006521], [7.960274, 2.606831, 17.948644], [7.961543, -0.03864, 18.889385], [1.970047, 1.72363, 19.735149], [7.960188, 3.513441, 20.640259], [7.983169, 6.280463, 0.869704], [2.002867, 8.068099, 1.72946], [2.001085, 5.380088, 2.604608], [8.036888, 7.161237, 3.540917], [8.099539, 4.470838, 4.322978], [7.966344, 1.720863, 15.06937], [1.98717, 3.546698, 13.80305], [7.976053, 5.34171, 13.122227], [7.978583, 2.643527, 12.17282], [1.990656, 4.462722, 11.248301], [5.98482, 1.777846, 10.354562], [7.974035, 3.534057, 9.503868], [1.995144, 5.358609, 8.646232], [1.996005, 2.636217, 7.644566], [8.09845, 4.448731, 6.922127], [1.99988, 6.355278, 5.620659]]}, "relaxed_by_dft_angstrom": {"symbols": ["Al", "Al", "Al", "Al", "Al", "Al", "Al", "Al", "Al", "Al", "Al", "Al", "Al", "Al", "Al", "Al", "Al", "Al", "Al", "Al", "Al", "Al", "Al", "Al", "Al", "Al", "Al", "Al", "Al", "Al", "Al", "Al", "Al", "Al", "Al", "Al", "Al", "Al", "Al", "Al", "Al", "Al", "Al", "Na", "Al", "Al", "Al", "Al", "Al", "Al", "Al", "Al", "Al", "Al", "Al", "Al", "Al", "Al", "Al", "Al", "Al", "Al", "Al", "Al", "Al", "Al", "Al", "Al", "Al", "Al", "Al", "Al", "Al", "Al", "Al", "Al", "Al", "Al", "Al", "Al", "Al", "Al", "Al", "Al", "Al", "Al", "Al", "Al"], "cell": [[7.9864, 0.0, 0.0], [0.0, 8.929067, 0.0], [1.963323, -0.967316, 20.647925]], "positions": [[3.969954, 7.973692, 16.334263], [3.969827, 5.302297, 17.005329], [1.971935, 7.071141, 17.944375], [1.97307, 4.423419, 18.882027], [3.966753, 6.195215, 19.736459], [9.94873, -0.940833, 20.637287], [2.001967, 1.817793, 0.894249], [3.998968, 3.574385, 1.745082], [3.999293, 0.937114, 2.689597], [2.000602, 2.671955, 3.611327], [2.001835, 0.029977, 4.340851], [1.981504, 6.168984, 15.070046], [3.984306, 8.017046, 13.801317], [1.988783, 0.881111, 13.107048], [1.98929, 7.119025, 12.173369], [3.994674, 0.018072, 11.230978], [7.973547, 6.244923, 10.397652], [1.990892, 8.024674, 9.525573], [3.987596, 0.90722, 8.562103], [3.948075, 7.134194, 7.716979], [1.993066, -0.002781, 6.899564], [3.971278, 1.859696, 5.620937], [5.965615, 3.501508, 16.330572], [5.967888, 0.837285, 17.013825], [3.968332, 2.603443, 17.94569], [3.967665, -0.039357, 18.893135], [5.964587, 1.728314, 19.736085], [3.966909, 3.516466, 20.630377], [4.004238, 6.281826, 0.871383], [5.995829, 8.04234, 1.757366], [5.994877, 5.379882, 2.682135], [3.954039, 7.162812, 3.536487], [3.913395, 4.471954, 4.321175], [3.976211, 1.707022, 15.072594], [5.981784, 3.547918, 13.799339], [3.982387, 5.343571, 13.116955], [3.987499, 2.651614, 12.171509], [5.983292, 4.47037, 11.228378], [1.990392, 1.781211, 10.375302], [3.988943, 3.535559, 9.508533], [5.985649, 5.351429, 8.571622], [5.98715, 2.696995, 7.596825], [3.903932, 4.447135, 6.919124], [5.990255, 6.236223, 5.625361], [7.962033, 7.97103, 16.332647], [7.963546, 5.300168, 17.007152], [5.96445, 7.069937, 17.943791], [5.961928, 4.423686, 18.882725], [7.959867, 6.195364, 19.729052], [5.969265, -0.940802, 20.637867], [5.995013, 1.811312, 0.904352], [7.98943, 3.574434, 1.745088], [7.991521, 0.936552, 2.688553], [5.994608, 2.727699, 3.65259], [5.996198, 0.081457, 4.331557], [5.972345, 6.168498, 15.070876], [7.979921, 8.017676, 13.800662], [5.980239, 0.881955, 13.11084], [5.983401, 7.115457, 12.182577], [7.971067, 0.01926, 11.230758], [3.993837, 6.244168, 10.397055], [5.983966, 8.007328, 9.500686], [7.982325, 0.907082, 8.561242], [8.024163, 7.134411, 7.718025], [5.985359, 0.055721, 6.914154], [8.011085, 1.858479, 5.61846], [1.973479, 3.501308, 16.330801], [1.972262, 0.837131, 17.015228], [7.961297, 2.604263, 17.943286], [7.959932, -0.036548, 18.888893], [1.968299, 1.728761, 19.736933], [7.958701, 3.514857, 20.637699], [7.986206, 6.281232, 0.871212], [2.001184, 8.060934, 1.733099], [2.001195, 5.380062, 2.636147], [8.034896, 7.163447, 3.539207], [8.075405, 4.471902, 4.322938], [7.971324, 1.707064, 15.070012], [1.988077, 3.543322, 13.801186], [7.979346, 5.345122, 13.118302], [7.977638, 2.651407, 12.171974], [1.989378, 4.474805, 11.240192], [5.983919, 1.776472, 10.361884], [7.979692, 3.535999, 9.507293], [1.992836, 5.351828, 8.614613], [1.993233, 2.641112, 7.634177], [8.070345, 4.446504, 6.919688], [1.999475, 6.349598, 5.621773]]}}, {"cell": "Σ5(210) tilt boundary with one Na", "site": "in place of one Al, 0.7 Å from site 3, 15 neighbours at 2.84–3.58 Å and the next at 4.03", "energy_from_the_grain_eV": -0.685, "k_mesh": [6, 6, 3], "energy_eV": -48497.98972330722, "stress_GPa": [[0.4956, -0.0059, -0.0309], [-0.0059, 0.1592, 0.4664], [-0.0309, 0.4664, -0.389]], "total_site_moment_bohr_magnetons": 0.0, "start_made_by": "relaxation in the learned potential PET-OMat", "start_angstrom": {"symbols": ["Al", "Al", "Al", "Al", "Al", "Al", "Al", "Al", "Al", "Al", "Al", "Al", "Al", "Al", "Al", "Al", "Al", "Al", "Al", "Al", "Al", "Al", "Al", "Na", "Al", "Al", "Al", "Al", "Al", "Al", "Al", "Al", "Al", "Al", "Al", "Al", "Al", "Al", "Al", "Al", "Al", "Al", "Al", "Al", "Al", "Al", "Al", "Al", "Al", "Al", "Al", "Al", "Al", "Al", "Al", "Al", "Al", "Al", "Al", "Al", "Al", "Al", "Al", "Al", "Al", "Al", "Al", "Al", "Al", "Al", "Al", "Al", "Al", "Al", "Al", "Al", "Al", "Al", "Al", "Al", "Al", "Al", "Al", "Al", "Al", "Al", "Al", "Al"], "cell": [[7.9864, 0.0, 0.0], [0.0, 8.929067, 0.0], [1.963323, -0.967316, 20.647925]], "positions": [[3.736817, 7.693628, 16.382359], [3.9448, 5.161274, 17.108237], [1.975387, 6.881003, 18.186432], [1.973805, 4.250504, 18.954838], [4.003084, 6.071813, 19.82848], [9.956941, -1.01872, 20.722363], [2.003588, 1.731666, 0.927017], [3.999483, 3.499415, 1.780831], [3.996605, 0.861758, 2.729067], [2.001054, 2.637666, 3.667685], [2.002504, -0.023114, 4.37095], [1.978762, 6.12193, 15.006001], [4.000502, 8.185698, 13.880803], [1.984911, 0.970186, 13.035612], [1.986493, 7.232939, 12.19255], [3.995043, 0.109248, 11.217361], [7.982112, 6.356119, 10.345358], [1.992265, 8.10367, 9.4891], [3.990211, 0.990689, 8.537764], [3.991743, 7.214629, 7.592297], [1.995395, 0.073001, 6.909532], [3.993773, 1.835201, 5.635792], [5.970165, 3.522887, 16.306979], [5.973337, 0.565062, 16.36885], [3.994622, 2.483744, 17.913714], [3.979623, -0.15109, 18.869915], [5.965377, 1.616419, 19.724217], [3.971108, 3.414449, 20.687046], [4.000477, 6.19037, 0.964288], [5.993412, 7.976659, 1.806253], [5.994834, 5.326888, 2.74371], [3.994908, 7.100611, 3.683915], [3.993546, 4.43201, 4.361405], [3.840243, 1.979838, 14.880769], [5.976432, 3.695243, 13.760388], [3.999218, 5.49254, 13.079208], [3.986912, 2.78294, 12.106774], [5.981989, 4.598661, 11.189012], [1.99091, 1.875412, 10.330826], [3.989773, 3.642417, 9.458561], [5.9869, 5.462155, 8.531395], [5.988533, 2.746549, 7.5808], [3.992192, 4.542205, 6.898176], [5.990949, 6.30414, 5.640183], [8.203722, 7.685589, 16.382302], [7.992496, 5.158369, 17.11189], [5.966517, 6.944194, 17.956601], [5.965829, 4.303846, 18.931145], [7.928397, 6.072535, 19.828116], [5.964255, -1.023596, 20.673289], [5.996516, 1.7316, 0.927236], [7.992805, 3.503139, 1.794811], [7.989608, 0.870483, 2.752387], [5.988141, 2.63792, 3.667866], [5.984688, -0.02335, 4.370675], [5.967436, 6.230395, 15.127063], [7.954591, 8.187572, 13.880465], [5.97602, 1.020526, 13.095527], [5.979932, 7.252704, 12.187714], [7.968652, 0.109678, 11.216936], [3.985451, 6.356782, 10.345403], [5.985721, 8.101848, 9.486058], [7.984103, 0.990824, 8.538009], [7.985121, 7.21402, 7.591339], [5.988748, 0.072062, 6.908821], [7.987216, 1.837052, 5.637146], [1.976323, 3.481009, 16.314706], [1.972765, 0.798088, 16.990741], [7.940295, 2.483551, 17.915664], [7.952348, -0.152281, 18.86962], [1.972833, 1.612468, 19.766128], [7.95854, 3.414285, 20.686926], [7.993076, 6.194121, 0.950642], [2.004914, 7.976471, 1.80581], [1.999036, 5.32675, 2.74381], [7.988414, 7.10602, 3.682712], [7.986682, 4.435986, 4.363179], [8.101607, 1.982826, 14.87547], [1.983184, 3.695624, 13.735899], [7.954428, 5.493555, 13.080286], [7.972258, 2.783408, 12.105151], [1.989305, 4.587745, 11.182565], [5.98336, 1.881683, 10.328321], [7.981608, 3.642438, 9.458711], [1.994386, 5.463459, 8.531403], [1.995734, 2.747549, 7.582354], [7.985774, 4.541366, 6.899131], [1.996939, 6.304655, 5.640581]]}, "relaxed_by_dft_angstrom": {"symbols": ["Al", "Al", "Al", "Al", "Al", "Al", "Al", "Al", "Al", "Al", "Al", "Al", "Al", "Al", "Al", "Al", "Al", "Al", "Al", "Al", "Al", "Al", "Al", "Na", "Al", "Al", "Al", "Al", "Al", "Al", "Al", "Al", "Al", "Al", "Al", "Al", "Al", "Al", "Al", "Al", "Al", "Al", "Al", "Al", "Al", "Al", "Al", "Al", "Al", "Al", "Al", "Al", "Al", "Al", "Al", "Al", "Al", "Al", "Al", "Al", "Al", "Al", "Al", "Al", "Al", "Al", "Al", "Al", "Al", "Al", "Al", "Al", "Al", "Al", "Al", "Al", "Al", "Al", "Al", "Al", "Al", "Al", "Al", "Al", "Al", "Al", "Al", "Al"], "cell": [[7.9864, 0.0, 0.0], [0.0, 8.929067, 0.0], [1.963323, -0.967316, 20.647925]], "positions": [[3.815026, 7.663621, 16.381757], [3.952601, 5.14966, 17.115937], [1.972827, 6.913769, 18.121453], [1.970901, 4.286928, 18.956467], [3.981455, 6.08103, 19.822233], [9.956419, -1.02968, 20.687728], [2.005257, 1.716613, 0.920673], [3.999607, 3.483616, 1.776172], [3.999558, 0.85629, 2.735903], [2.001106, 2.634437, 3.661194], [1.999525, -0.022667, 4.373124], [1.980041, 6.131276, 15.021733], [4.006072, 8.21023, 13.884077], [1.987181, 0.998605, 13.023505], [1.990637, 7.246637, 12.199074], [3.994744, 0.117813, 11.218729], [7.979068, 6.35768, 10.346479], [1.990083, 8.105868, 9.497251], [3.987338, 0.991147, 8.537194], [3.987579, 7.218369, 7.597799], [1.992006, 0.07823, 6.91231], [3.995372, 1.845557, 5.630694], [5.963503, 3.492788, 16.323324], [5.97082, 0.586438, 16.411953], [3.979615, 2.488521, 17.938555], [3.978503, -0.150518, 18.872631], [5.964536, 1.611643, 19.730605], [3.971885, 3.411139, 20.6793], [3.999363, 6.181433, 0.960933], [5.995145, 7.965018, 1.80503], [5.996179, 5.314685, 2.73712], [3.997808, 7.102365, 3.684452], [4.000553, 4.430517, 4.358944], [3.852132, 1.981201, 14.896091], [5.982222, 3.693097, 13.770426], [4.000907, 5.499804, 13.080449], [3.987011, 2.79019, 12.11388], [5.981428, 4.601829, 11.193012], [1.989297, 1.881953, 10.323261], [3.986705, 3.647562, 9.464707], [5.983255, 5.465132, 8.525935], [5.984213, 2.751305, 7.579934], [3.986989, 4.551385, 6.896664], [5.990525, 6.314105, 5.638254], [8.120551, 7.660031, 16.381232], [7.979348, 5.147703, 17.114223], [5.965404, 6.945469, 17.988265], [5.963963, 4.312231, 18.935347], [7.947209, 6.08031, 19.821108], [5.964152, -1.039659, 20.67421], [5.993916, 1.71734, 0.921568], [7.99195, 3.488354, 1.781359], [7.993781, 0.859508, 2.733159], [5.996268, 2.634321, 3.660792], [6.00003, -0.022424, 4.370839], [5.973419, 6.184585, 15.109513], [7.956581, 8.208921, 13.882941], [5.981676, 1.03097, 13.075915], [5.98086, 7.254789, 12.186685], [7.970167, 0.116669, 11.220293], [3.986677, 6.357283, 10.344972], [5.983215, 8.104343, 9.491997], [7.9793, 0.99197, 8.536095], [7.980967, 7.219493, 7.599142], [5.983027, 0.076515, 6.909815], [7.984935, 1.844523, 5.633441], [1.97447, 3.46956, 16.33828], [1.972302, 0.751345, 16.967252], [7.950685, 2.489734, 17.93775], [7.95076, -0.150939, 18.87219], [1.970168, 1.60674, 19.741583], [7.954265, 3.410987, 20.679607], [7.993345, 6.184451, 0.950336], [2.00413, 7.965336, 1.805114], [2.003458, 5.314133, 2.739122], [7.992218, 7.102383, 3.67629], [7.991412, 4.427407, 4.360201], [8.099371, 1.976276, 14.893625], [1.98621, 3.705651, 13.756363], [7.96139, 5.500788, 13.073728], [7.977006, 2.789668, 12.112331], [1.990319, 4.595364, 11.188973], [5.982952, 1.885555, 10.322582], [7.979306, 3.648319, 9.465137], [1.990767, 5.466737, 8.530524], [1.992062, 2.750297, 7.580092], [7.98265, 4.55248, 6.898209], [1.996871, 6.313142, 5.638276]]}}, {"cell": "Σ5(210) tilt boundary with one Na", "site": "in place of one Al, 0.6 Å from site 3, 15 neighbours at 2.85–3.63 Å and the next at 4.01", "energy_from_the_grain_eV": -0.678, "k_mesh": [6, 6, 3], "energy_eV": -48497.98083345984, "stress_GPa": [[0.4731, -0.0043, -0.0219], [-0.0043, 0.2395, -0.4998], [-0.0219, -0.4998, -0.4936]], "total_site_moment_bohr_magnetons": 0.0, "start_made_by": "relaxation in the learned potential PET-OMat", "start_angstrom": {"symbols": ["Al", "Al", "Al", "Al", "Al", "Al", "Al", "Al", "Al", "Al", "Al", "Al", "Al", "Al", "Al", "Al", "Al", "Al", "Al", "Al", "Al", "Al", "Al", "Al", "Al", "Al", "Al", "Al", "Al", "Al", "Al", "Al", "Al", "Al", "Al", "Na", "Al", "Al", "Al", "Al", "Al", "Al", "Al", "Al", "Al", "Al", "Al", "Al", "Al", "Al", "Al", "Al", "Al", "Al", "Al", "Al", "Al", "Al", "Al", "Al", "Al", "Al", "Al", "Al", "Al", "Al", "Al", "Al", "Al", "Al", "Al", "Al", "Al", "Al", "Al", "Al", "Al", "Al", "Al", "Al", "Al", "Al", "Al", "Al", "Al", "Al", "Al", "Al"], "cell": [[7.9864, 0.0, 0.0], [0.0, 8.929067, 0.0], [1.963323, -0.967316, 20.647925]], "positions": [[3.971052, 8.101661, 16.350094], [3.970327, 5.439934, 17.022443], [1.977655, 7.196732, 18.000767], [1.98428, 4.511586, 18.89688], [3.970181, 6.280905, 19.768209], [9.960167, -0.860153, 20.679979], [2.004685, 1.891547, 0.925089], [4.000459, 3.644931, 1.773595], [3.997569, 0.98312, 2.721056], [1.999955, 2.733525, 3.657416], [1.998513, 0.05661, 4.340072], [1.816526, 6.402595, 15.236175], [3.981903, 8.012119, 13.800959], [1.959988, 0.73073, 13.011786], [2.008426, 6.992301, 12.182821], [3.985524, -0.099366, 11.173751], [7.979446, 6.131429, 10.32257], [1.995896, 7.905596, 9.451662], [3.988691, 0.82366, 8.487656], [3.991451, 7.055926, 7.576951], [1.993777, -0.078188, 6.873308], [3.994598, 1.80737, 5.596416], [5.946777, 3.675761, 16.252121], [5.94675, 0.981512, 17.036464], [3.972136, 2.736045, 17.929306], [3.971231, 0.069712, 18.917301], [5.968554, 1.827191, 19.753376], [3.969239, 3.597274, 20.659525], [4.00148, 6.34845, 0.919555], [5.997055, 8.106799, 1.777761], [5.993878, 5.444935, 2.714978], [3.996674, 7.194996, 3.654352], [3.995487, 4.524026, 4.345234], [3.974483, 1.753846, 15.001046], [6.222446, 3.264851, 13.742568], [3.977892, 5.05932, 13.738965], [3.981502, 2.519189, 12.152276], [5.973926, 4.362505, 11.237364], [2.016804, 1.662529, 10.268162], [3.987749, 3.472882, 9.46963], [5.984372, 5.284351, 8.526177], [5.987522, 2.601273, 7.554674], [3.990101, 4.396008, 6.883488], [5.989842, 6.266477, 5.601811], [7.967725, 8.128281, 16.383797], [7.965892, 5.391795, 17.088289], [5.964446, 7.197478, 17.999826], [5.956888, 4.512403, 18.896269], [7.963059, 6.276343, 19.768951], [5.963965, -0.860511, 20.680291], [5.997458, 1.892984, 0.927561], [7.993906, 3.645021, 1.77071], [7.991493, 0.983747, 2.721465], [5.992928, 2.73394, 3.656693], [5.990848, 0.055951, 4.340108], [6.123963, 6.410951, 15.237377], [7.972091, 7.973486, 13.803053], [6.0032, 0.730815, 13.009744], [5.956858, 6.991358, 12.182353], [7.978236, -0.162707, 11.154049], [3.986028, 6.138808, 10.381381], [5.981133, 7.905762, 9.451524], [7.982349, 0.821117, 8.499357], [7.983598, 7.062111, 7.557392], [5.986743, -0.077919, 6.873205], [7.988031, 1.809982, 5.597852], [1.998811, 3.672313, 16.254005], [1.99854, 0.980833, 17.038707], [7.964059, 2.718126, 17.923179], [7.963805, 0.061264, 18.930626], [1.971795, 1.827051, 19.752968], [7.962211, 3.599125, 20.656353], [7.994556, 6.348729, 0.91975], [2.004209, 8.104842, 1.777847], [2.00287, 5.444375, 2.717695], [7.989758, 7.196064, 3.651863], [7.987407, 4.524137, 4.337068], [7.968745, 1.654634, 15.124107], [1.734526, 3.264421, 13.743178], [7.972819, 5.298346, 13.105604], [7.975702, 2.446323, 11.927055], [1.995385, 4.363048, 11.238905], [5.95554, 1.662934, 10.267203], [7.981612, 3.472926, 9.419476], [1.993546, 5.284975, 8.526506], [1.994019, 2.601126, 7.554801], [7.983287, 4.407676, 6.871535], [1.999485, 6.266342, 5.601939]]}, "relaxed_by_dft_angstrom": {"symbols": ["Al", "Al", "Al", "Al", "Al", "Al", "Al", "Al", "Al", "Al", "Al", "Al", "Al", "Al", "Al", "Al", "Al", "Al", "Al", "Al", "Al", "Al", "Al", "Al", "Al", "Al", "Al", "Al", "Al", "Al", "Al", "Al", "Al", "Al", "Al", "Na", "Al", "Al", "Al", "Al", "Al", "Al", "Al", "Al", "Al", "Al", "Al", "Al", "Al", "Al", "Al", "Al", "Al", "Al", "Al", "Al", "Al", "Al", "Al", "Al", "Al", "Al", "Al", "Al", "Al", "Al", "Al", "Al", "Al", "Al", "Al", "Al", "Al", "Al", "Al", "Al", "Al", "Al", "Al", "Al", "Al", "Al", "Al", "Al", "Al", "Al", "Al", "Al"], "cell": [[7.9864, 0.0, 0.0], [0.0, 8.929067, 0.0], [1.963323, -0.967316, 20.647925]], "positions": [[3.970636, 8.097813, 16.338193], [3.971104, 5.447316, 17.036341], [1.974058, 7.201935, 17.995776], [1.98, 4.517732, 18.892846], [3.968614, 6.284656, 19.770744], [9.958448, -0.860717, 20.678228], [2.004235, 1.889706, 0.932045], [4.000715, 3.645888, 1.772479], [4.000128, 0.993191, 2.722341], [2.001713, 2.747106, 3.66027], [2.003766, 0.071755, 4.342979], [1.823651, 6.397613, 15.214228], [3.984068, 7.997867, 13.783207], [1.968203, 0.726169, 12.996764], [1.99668, 6.993367, 12.16887], [3.985571, -0.099763, 11.16192], [7.978615, 6.117537, 10.357806], [1.993072, 7.893482, 9.46138], [3.986011, 0.807452, 8.488781], [3.988882, 7.037937, 7.600386], [1.989883, -0.0946, 6.875943], [3.994315, 1.817818, 5.600705], [5.943032, 3.687076, 16.248821], [5.94837, 0.983053, 17.038487], [3.970033, 2.736882, 17.932271], [3.969054, 0.070576, 18.916259], [5.964547, 1.827489, 19.754375], [3.967413, 3.598081, 20.656379], [4.000496, 6.346828, 0.919919], [5.996612, 8.107695, 1.778585], [5.997274, 5.450958, 2.713705], [3.998309, 7.208805, 3.6489], [3.999757, 4.543943, 4.339059], [3.976159, 1.713933, 15.016698], [6.148657, 3.245355, 13.735379], [3.980293, 5.088988, 13.69314], [3.985533, 2.52285, 12.128335], [5.973019, 4.360991, 11.232645], [2.000762, 1.666045, 10.272875], [3.986245, 3.447265, 9.469695], [5.982086, 5.26603, 8.534226], [5.985028, 2.589782, 7.565245], [3.986473, 4.388631, 6.879794], [5.992084, 6.280241, 5.605665], [7.965777, 8.133666, 16.364535], [7.964384, 5.409202, 17.090415], [5.966103, 7.203474, 17.994101], [5.958306, 4.519198, 18.891955], [7.961626, 6.281049, 19.771931], [5.963856, -0.860694, 20.677114], [5.996586, 1.890399, 0.930018], [7.993096, 3.645543, 1.773933], [7.993258, 0.990218, 2.721122], [5.996179, 2.747026, 3.661374], [5.994971, 0.072534, 4.340423], [6.127545, 6.403385, 15.212144], [7.975541, 7.970794, 13.781624], [5.998892, 0.728341, 12.998778], [5.972239, 6.993742, 12.168645], [7.97743, -0.13456, 11.148898], [3.985169, 6.125983, 10.372604], [5.977717, 7.894315, 9.461136], [7.979422, 0.803601, 8.499709], [7.980665, 7.046955, 7.591499], [5.984104, -0.092552, 6.874775], [7.988231, 1.82582, 5.603588], [1.998249, 3.684501, 16.250209], [1.99476, 0.982839, 17.043495], [7.962306, 2.726605, 17.919356], [7.962042, 0.067142, 18.924249], [1.972544, 1.826462, 19.757215], [7.960983, 3.597499, 20.654208], [7.993769, 6.346054, 0.921322], [2.003435, 8.10834, 1.781039], [2.003513, 5.450259, 2.712515], [7.99326, 7.21083, 3.651095], [7.993281, 4.542186, 4.341761], [7.970699, 1.668829, 15.105452], [1.816964, 3.241415, 13.735962], [7.977593, 5.2585, 13.128128], [7.977015, 2.487425, 11.984945], [1.996905, 4.35964, 11.233267], [5.970213, 1.666337, 10.272162], [7.979459, 3.456667, 9.444584], [1.990486, 5.265531, 8.533363], [1.990097, 2.588487, 7.563738], [7.98095, 4.401632, 6.880993], [1.997268, 6.277934, 5.60534]]}}, {"cell": "clean Σ9(221) tilt boundary", "dft_version": "0.2.0", "k_mesh": [6, 6, 2], "energy_eV": -51873.95274300951, "stress_GPa": [[0.6653, -0.0, -0.0], [-0.0, 0.4298, -0.0756], [-0.0, -0.0756, -0.1205]], "total_site_moment_bohr_magnetons": 0.0, "start_made_by": "relaxation in the learned potential PET-OMat", "start_angstrom": {"symbols": ["Al", "Al", "Al", "Al", "Al", "Al", "Al", "Al", "Al", "Al", "Al", "Al", "Al", "Al", "Al", "Al", "Al", "Al", "Al", "Al", "Al", "Al", "Al", "Al", "Al", "Al", "Al", "Al", "Al", "Al", "Al", "Al", "Al", "Al", "Al", "Al", "Al", "Al", "Al", "Al", "Al", "Al", "Al", "Al", "Al", "Al", "Al", "Al", "Al", "Al", "Al", "Al", "Al", "Al", "Al", "Al", "Al", "Al", "Al", "Al", "Al", "Al", "Al", "Al", "Al", "Al", "Al", "Al", "Al", "Al", "Al", "Al", "Al", "Al", "Al", "Al", "Al", "Al", "Al", "Al", "Al", "Al", "Al", "Al", "Al", "Al", "Al", "Al", "Al", "Al", "Al", "Al", "Al", "Al", "Al", "Al"], "cell": [[8.470856, 0.0, 0.0], [0.0, 8.470856, 0.0], [-0.0, -1.976533, 22.169873]], "positions": [[0.696981, 6.234235, 17.330133], [2.10879, 0.186205, 16.924385], [0.696981, 1.96728, 18.621892], [2.10879, 4.391044, 18.980704], [0.696981, -1.683618, 19.920353], [2.10879, 0.587889, 20.543976], [0.696981, 2.988031, 21.191383], [2.10879, 5.304702, 21.759375], [0.696981, 1.185464, 0.437215], [2.10879, 3.502134, 1.005208], [0.696981, 5.902277, 1.652615], [2.10879, 8.173784, 2.276238], [0.696981, 2.099122, 3.215887], [2.10879, 4.522885, 3.574698], [0.696981, 6.30396, 5.272205], [2.10879, 0.255931, 4.866457], [0.696981, 2.575184, 16.034259], [2.10879, 4.859469, 15.412936], [0.696981, -1.197228, 14.764753], [2.10879, 1.113983, 14.130154], [0.696981, 3.473735, 13.374828], [2.10879, 5.840253, 12.779496], [0.696981, -0.286709, 12.099228], [2.10879, 2.048191, 11.437266], [0.696981, 4.441974, 10.759324], [2.10879, 6.776875, 10.097363], [0.696981, 0.649913, 9.417095], [2.10879, 3.016431, 8.821762], [0.696981, 5.376183, 8.066436], [2.10879, 7.687393, 7.431838], [0.696981, 1.630697, 6.783655], [2.10879, 3.914982, 6.162332], [3.5206, 6.234235, 17.330133], [4.932409, 0.186205, 16.924385], [3.5206, 1.96728, 18.621892], [4.932409, 4.391044, 18.980704], [3.5206, -1.683618, 19.920353], [4.932409, 0.587889, 20.543976], [3.5206, 2.988031, 21.191383], [4.932409, 5.304702, 21.759375], [3.5206, 1.185464, 0.437215], [4.932409, 3.502134, 1.005208], [3.5206, 5.902277, 1.652615], [4.932409, 8.173784, 2.276238], [3.5206, 2.099122, 3.215887], [4.932409, 4.522885, 3.574698], [3.5206, 6.30396, 5.272205], [4.932409, 0.255931, 4.866457], [3.5206, 2.575184, 16.034259], [4.932409, 4.859469, 15.412936], [3.5206, -1.197228, 14.764753], [4.932409, 1.113983, 14.130154], [3.5206, 3.473735, 13.374828], [4.932409, 5.840253, 12.779496], [3.5206, -0.286709, 12.099228], [4.932409, 2.048191, 11.437266], [3.5206, 4.441974, 10.759324], [4.932409, 6.776875, 10.097363], [3.5206, 0.649913, 9.417095], [4.932409, 3.016431, 8.821762], [3.5206, 5.376183, 8.066436], [4.932409, 7.687393, 7.431838], [3.5206, 1.630697, 6.783655], [4.932409, 3.914982, 6.162332], [6.344218, 6.234235, 17.330133], [7.756028, 0.186205, 16.924385], [6.344218, 1.96728, 18.621892], [7.756028, 4.391044, 18.980704], [6.344218, -1.683618, 19.920353], [7.756028, 0.587889, 20.543976], [6.344218, 2.988031, 21.191383], [7.756028, 5.304702, 21.759375], [6.344218, 1.185464, 0.437215], [7.756028, 3.502134, 1.005208], [6.344218, 5.902277, 1.652615], [7.756028, 8.173784, 2.276238], [6.344218, 2.099122, 3.215887], [7.756028, 4.522885, 3.574698], [6.344218, 6.30396, 5.272205], [7.756028, 0.255931, 4.866457], [6.344218, 2.575184, 16.034259], [7.756028, 4.859469, 15.412936], [6.344218, -1.197228, 14.764753], [7.756028, 1.113983, 14.130154], [6.344218, 3.473735, 13.374828], [7.756028, 5.840253, 12.779496], [6.344218, -0.286709, 12.099228], [7.756028, 2.048191, 11.437266], [6.344218, 4.441974, 10.759324], [7.756028, 6.776875, 10.097363], [6.344218, 0.649913, 9.417095], [7.756028, 3.016431, 8.821762], [6.344218, 5.376183, 8.066436], [7.756028, 7.687393, 7.431838], [6.344218, 1.630697, 6.783655], [7.756028, 3.914982, 6.162332]]}, "relaxed_by_dft_angstrom": {"symbols": ["Al", "Al", "Al", "Al", "Al", "Al", "Al", "Al", "Al", "Al", "Al", "Al", "Al", "Al", "Al", "Al", "Al", "Al", "Al", "Al", "Al", "Al", "Al", "Al", "Al", "Al", "Al", "Al", "Al", "Al", "Al", "Al", "Al", "Al", "Al", "Al", "Al", "Al", "Al", "Al", "Al", "Al", "Al", "Al", "Al", "Al", "Al", "Al", "Al", "Al", "Al", "Al", "Al", "Al", "Al", "Al", "Al", "Al", "Al", "Al", "Al", "Al", "Al", "Al", "Al", "Al", "Al", "Al", "Al", "Al", "Al", "Al", "Al", "Al", "Al", "Al", "Al", "Al", "Al", "Al", "Al", "Al", "Al", "Al", "Al", "Al", "Al", "Al", "Al", "Al", "Al", "Al", "Al", "Al", "Al", "Al"], "cell": [[8.470856, 0.0, 0.0], [0.0, 8.470856, 0.0], [0.0, -1.976533, 22.169873]], "positions": [[0.696981, 6.229001, 17.336479], [2.10879, 0.177222, 16.872557], [0.696981, 1.940327, 18.605692], [2.10879, 4.371226, 19.00581], [0.696981, -1.684727, 19.921226], [2.10879, 0.599334, 20.554629], [0.696981, 2.985345, 21.175423], [2.10879, 5.308832, 21.767718], [0.696981, 1.181334, 0.428872], [2.10879, 3.50482, 1.021167], [0.696981, 5.890831, 1.641961], [2.10879, 8.174893, 2.275364], [0.696981, 2.118939, 3.190781], [2.10879, 4.549839, 3.590899], [0.696981, 6.312944, 5.324033], [2.10879, 0.261165, 4.860111], [0.696981, 2.576846, 16.02574], [2.10879, 4.871409, 15.406802], [0.696981, -1.206397, 14.759712], [2.10879, 1.113511, 14.11714], [0.696981, 3.477314, 13.383515], [2.10879, 5.834682, 12.773413], [0.696981, -0.284554, 12.097152], [2.10879, 2.055143, 11.438552], [0.696981, 4.435023, 10.758039], [2.10879, 6.774719, 10.099438], [0.696981, 0.655483, 9.423177], [2.10879, 3.012851, 8.813076], [0.696981, 5.376655, 8.079451], [2.10879, 7.696562, 7.436878], [0.696981, 1.618757, 6.789789], [2.10879, 3.913319, 6.170851], [3.5206, 6.229001, 17.336479], [4.932409, 0.177222, 16.872557], [3.5206, 1.940327, 18.605692], [4.932409, 4.371226, 19.00581], [3.5206, -1.684727, 19.921226], [4.932409, 0.599334, 20.554629], [3.5206, 2.985345, 21.175423], [4.932409, 5.308832, 21.767718], [3.5206, 1.181334, 0.428872], [4.932409, 3.50482, 1.021167], [3.5206, 5.890831, 1.641961], [4.932409, 8.174893, 2.275364], [3.5206, 2.118939, 3.190781], [4.932409, 4.549839, 3.590899], [3.5206, 6.312944, 5.324033], [4.932409, 0.261165, 4.860111], [3.5206, 2.576846, 16.02574], [4.932409, 4.871409, 15.406802], [3.5206, -1.206397, 14.759712], [4.932409, 1.113511, 14.11714], [3.5206, 3.477314, 13.383515], [4.932409, 5.834682, 12.773413], [3.5206, -0.284554, 12.097152], [4.932409, 2.055143, 11.438552], [3.5206, 4.435023, 10.758039], [4.932409, 6.774719, 10.099438], [3.5206, 0.655483, 9.423177], [4.932409, 3.012851, 8.813076], [3.5206, 5.376655, 8.079451], [4.932409, 7.696562, 7.436878], [3.5206, 1.618757, 6.789789], [4.932409, 3.913319, 6.170851], [6.344218, 6.229001, 17.336479], [7.756028, 0.177222, 16.872557], [6.344218, 1.940327, 18.605692], [7.756028, 4.371226, 19.00581], [6.344218, -1.684727, 19.921226], [7.756028, 0.599334, 20.554629], [6.344218, 2.985345, 21.175423], [7.756028, 5.308832, 21.767718], [6.344218, 1.181334, 0.428872], [7.756028, 3.50482, 1.021167], [6.344218, 5.890831, 1.641961], [7.756028, 8.174893, 2.275364], [6.344218, 2.118939, 3.190781], [7.756028, 4.549839, 3.590899], [6.344218, 6.312944, 5.324033], [7.756028, 0.261165, 4.860111], [6.344218, 2.576846, 16.02574], [7.756028, 4.871409, 15.406802], [6.344218, -1.206397, 14.759712], [7.756028, 1.113511, 14.11714], [6.344218, 3.477314, 13.383515], [7.756028, 5.834682, 12.773413], [6.344218, -0.284554, 12.097152], [7.756028, 2.055143, 11.438552], [6.344218, 4.435023, 10.758039], [7.756028, 6.774719, 10.099438], [6.344218, 0.655483, 9.423177], [7.756028, 3.012851, 8.813076], [6.344218, 5.376655, 8.079451], [7.756028, 7.696562, 7.436878], [6.344218, 1.618757, 6.789789], [7.756028, 3.913319, 6.170851]]}}, {"cell": "Σ9(221) tilt boundary with one Na", "site": "in place of one Al, 0.4 Å from site 5, with like sites only 2.82 Å apart, 14 neighbours at 2.89–3.32 Å and the next at 4.31", "energy_from_the_grain_eV": -0.861, "k_mesh": [6, 6, 2], "energy_eV": -52821.92512721724, "stress_GPa": [[0.1193, -0.0012, -0.0127], [-0.0012, 0.0228, 0.0593], [-0.0127, 0.0593, -0.2445]], "total_site_moment_bohr_magnetons": 0.0, "start_made_by": "relaxation in the learned potential PET-OMat", "start_angstrom": {"symbols": ["Al", "Al", "Al", "Al", "Al", "Al", "Al", "Al", "Al", "Al", "Al", "Al", "Al", "Al", "Al", "Al", "Al", "Al", "Al", "Al", "Al", "Al", "Al", "Al", "Al", "Al", "Al", "Al", "Al", "Al", "Al", "Al", "Al", "Al", "Al", "Al", "Al", "Al", "Al", "Al", "Al", "Al", "Al", "Al", "Al", "Al", "Na", "Al", "Al", "Al", "Al", "Al", "Al", "Al", "Al", "Al", "Al", "Al", "Al", "Al", "Al", "Al", "Al", "Al", "Al", "Al", "Al", "Al", "Al", "Al", "Al", "Al", "Al", "Al", "Al", "Al", "Al", "Al", "Al", "Al", "Al", "Al", "Al", "Al", "Al", "Al", "Al", "Al", "Al", "Al", "Al", "Al", "Al", "Al", "Al", "Al"], "cell": [[8.470856, 0.0, 0.0], [0.0, 8.470856, 0.0], [0.0, -1.976533, 22.169873]], "positions": [[0.694513, 6.506895, 17.370213], [2.10693, 0.353456, 16.739151], [0.694893, 1.760501, 18.668604], [2.104015, 4.212112, 18.516901], [0.697091, -2.198322, 19.985556], [2.106176, 0.200231, 20.48118], [0.699348, 2.694953, 21.177682], [2.107772, 4.939122, 21.912813], [0.691892, 0.799716, 0.405794], [2.109, 3.181197, 0.926291], [0.696868, 5.531564, 1.764078], [2.090121, 7.839046, 2.417315], [0.675329, 1.843788, 2.922606], [2.081127, 4.09269, 3.62342], [0.626967, 6.467467, 4.919885], [2.040334, 0.521622, 4.91895], [0.694987, 2.815583, 16.165581], [2.107787, 5.095194, 15.480916], [0.697198, -1.02107, 14.736774], [2.108699, 1.353506, 14.163113], [0.697698, 3.688041, 13.479986], [2.111673, 6.025231, 12.801605], [0.699583, -0.064793, 12.137161], [2.11209, 2.270168, 11.495051], [0.703893, 4.635336, 10.817355], [2.115661, 6.984881, 10.155337], [0.698422, 0.843105, 9.468655], [2.11782, 3.20256, 8.885256], [0.710243, 5.590412, 8.142174], [2.098623, 7.877712, 7.441783], [0.681586, 1.829202, 6.892559], [2.086158, 4.111669, 6.260553], [3.519157, 6.507312, 17.37046], [4.931118, 0.353665, 16.73876], [3.518146, 1.759435, 18.667445], [4.926843, 4.211882, 18.519096], [3.51894, -2.195788, 19.986338], [4.929205, 0.200295, 20.480587], [3.518961, 2.694578, 21.180565], [4.928556, 4.93919, 21.910418], [3.519425, 0.802985, 0.409608], [4.930076, 3.180611, 0.925039], [3.518025, 5.52194, 1.756444], [4.943867, 7.839276, 2.414911], [3.51951, 1.802465, 2.951454], [4.952589, 4.090908, 3.62267], [3.520831, 6.419629, 4.976804], [5.006364, 0.520397, 4.918598], [3.519112, 2.8145, 16.163625], [4.931524, 5.095463, 15.480617], [3.520514, -1.020158, 14.737205], [4.933157, 1.353593, 14.163152], [3.521534, 3.687786, 13.479618], [4.933478, 6.025377, 12.801677], [3.523458, -0.064566, 12.135778], [4.935722, 2.269918, 11.494666], [3.52542, 4.634093, 10.813445], [4.936593, 6.984069, 10.153938], [3.526401, 0.845395, 9.466132], [4.938806, 3.203322, 8.884845], [3.527801, 5.582905, 8.134209], [4.955874, 7.876519, 7.440251], [3.527307, 1.791607, 6.868882], [4.973121, 4.114601, 6.259958], [6.34298, 6.506918, 17.369995], [7.754419, 0.35401, 16.738081], [6.342125, 1.760056, 18.668835], [7.750859, 4.211473, 18.528085], [6.341947, -2.198235, 19.984878], [7.753321, 0.198757, 20.476325], [6.339606, 2.695401, 21.177491], [7.753864, 4.936617, 21.912816], [6.346614, 0.80036, 0.403593], [7.754873, 3.193758, 0.91746], [6.336858, 5.531238, 1.762376], [7.749812, 7.814029, 2.4343], [6.363775, 1.841591, 2.922175], [7.748977, 4.156473, 3.630177], [6.415002, 6.46737, 4.988522], [7.759185, 0.507141, 4.917111], [6.342828, 2.815838, 16.166403], [7.754931, 5.094992, 15.480538], [6.343859, -1.020749, 14.736846], [7.755928, 1.353448, 14.163093], [6.345015, 3.688095, 13.479914], [7.75808, 6.026217, 12.802666], [6.346526, -0.065183, 12.13634], [7.758841, 2.271539, 11.495495], [6.346803, 4.635595, 10.817327], [7.761043, 6.981625, 10.152246], [6.35374, 0.842525, 9.465816], [7.76296, 3.217292, 8.890223], [6.348418, 5.589949, 8.139921], [7.764692, 7.844818, 7.417364], [6.372375, 1.831847, 6.890589], [7.768909, 4.191229, 6.256581]]}, "relaxed_by_dft_angstrom": {"symbols": ["Al", "Al", "Al", "Al", "Al", "Al", "Al", "Al", "Al", "Al", "Al", "Al", "Al", "Al", "Al", "Al", "Al", "Al", "Al", "Al", "Al", "Al", "Al", "Al", "Al", "Al", "Al", "Al", "Al", "Al", "Al", "Al", "Al", "Al", "Al", "Al", "Al", "Al", "Al", "Al", "Al", "Al", "Al", "Al", "Al", "Al", "Na", "Al", "Al", "Al", "Al", "Al", "Al", "Al", "Al", "Al", "Al", "Al", "Al", "Al", "Al", "Al", "Al", "Al", "Al", "Al", "Al", "Al", "Al", "Al", "Al", "Al", "Al", "Al", "Al", "Al", "Al", "Al", "Al", "Al", "Al", "Al", "Al", "Al", "Al", "Al", "Al", "Al", "Al", "Al", "Al", "Al", "Al", "Al", "Al", "Al"], "cell": [[8.470856, 0.0, 0.0], [0.0, 8.470856, 0.0], [0.0, -1.976533, 22.169873]], "positions": [[0.695375, 6.511325, 17.362428], [2.108352, 0.368873, 16.780968], [0.697271, 1.755708, 18.689306], [2.106719, 4.195587, 18.439267], [0.696015, -2.218044, 19.981036], [2.108081, 0.179358, 20.49414], [0.696485, 2.709546, 21.177816], [2.107477, 4.952886, 21.917839], [0.691559, 0.820429, 0.41894], [2.107338, 3.204848, 0.926214], [0.700465, 5.557356, 1.763988], [2.099176, 7.850994, 2.423527], [0.682272, 1.821515, 2.972329], [2.079502, 4.090528, 3.606645], [0.632016, 6.450131, 4.909539], [2.049716, 0.485667, 4.928074], [0.696403, 2.802665, 16.177629], [2.108142, 5.076913, 15.486703], [0.697238, -1.017036, 14.754631], [2.10977, 1.347434, 14.166555], [0.698513, 3.687758, 13.476413], [2.111429, 6.032873, 12.811968], [0.699902, -0.070859, 12.13289], [2.112895, 2.264838, 11.489358], [0.701788, 4.64028, 10.816693], [2.114857, 6.980244, 10.146843], [0.700863, 0.849108, 9.456818], [2.114258, 3.218886, 8.878515], [0.705939, 5.591513, 8.135643], [2.10668, 7.870058, 7.439979], [0.689763, 1.84146, 6.867117], [2.082657, 4.136249, 6.253867], [3.520529, 6.511104, 17.361804], [4.931447, 0.36879, 16.78111], [3.518845, 1.753424, 18.686065], [4.933434, 4.195031, 18.439634], [3.517383, -2.222859, 19.978985], [4.928459, 0.179077, 20.493028], [3.517459, 2.712622, 21.175743], [4.928266, 4.953128, 21.915412], [3.517411, 0.822488, 0.420746], [4.927794, 3.20371, 0.925109], [3.518621, 5.541636, 1.757716], [4.939275, 7.851843, 2.421116], [3.519361, 1.791699, 2.994673], [4.958268, 4.089184, 3.604517], [3.524748, 6.403149, 4.912037], [4.996095, 0.487194, 4.927477], [3.520742, 2.79965, 16.175335], [4.933505, 5.076682, 15.48653], [3.521392, -1.015404, 14.753391], [4.933986, 1.347583, 14.166522], [3.522493, 3.687856, 13.475332], [4.934097, 6.033226, 12.811909], [3.523744, -0.070722, 12.13219], [4.934871, 2.264804, 11.488752], [3.524479, 4.640041, 10.813932], [4.935612, 6.979701, 10.144906], [3.525298, 0.84924, 9.45305], [4.935524, 3.21961, 8.876929], [3.526224, 5.580981, 8.127637], [4.945392, 7.870928, 7.438899], [3.524818, 1.813259, 6.84291], [4.968738, 4.13458, 6.251633], [6.345128, 6.511122, 17.361761], [7.755385, 0.369072, 16.777612], [6.34108, 1.755444, 18.689154], [7.755471, 4.197529, 18.456545], [6.339949, -2.21772, 19.979778], [7.754175, 0.185333, 20.499807], [6.338647, 2.70807, 21.178592], [7.753358, 4.95397, 21.917542], [6.34378, 0.822214, 0.415655], [7.753969, 3.210682, 0.926035], [6.333714, 5.556874, 1.760163], [7.752007, 7.820888, 2.452164], [6.356617, 1.818768, 2.970666], [7.749207, 4.144414, 3.607831], [6.416153, 6.454733, 4.999454], [7.758653, 0.482646, 4.929555], [6.344925, 2.802626, 16.177585], [7.756136, 5.075598, 15.486815], [6.34542, -1.016716, 14.754356], [7.757163, 1.347823, 14.164938], [6.346251, 3.688006, 13.476022], [7.758197, 6.034475, 12.814038], [6.347018, -0.070777, 12.131935], [7.759196, 2.267466, 11.484775], [6.346545, 4.640187, 10.816059], [7.759984, 6.977762, 10.149849], [6.349958, 0.848359, 9.45453], [7.760041, 3.223864, 8.879944], [6.347499, 5.592055, 8.130994], [7.764402, 7.84909, 7.424968], [6.361763, 1.843662, 6.866325], [7.766083, 4.18217, 6.250923]]}}, {"cell": "Σ9(221) tilt boundary with one Na", "site": "in place of one Al, 0.5 Å from site 3, with like sites only 2.82 Å apart, 15 neighbours at 2.68–3.68 Å and the next at 4.22", "energy_from_the_grain_eV": -0.445, "k_mesh": [6, 6, 2], "energy_eV": -52821.484589804044, "stress_GPa": [[0.2239, -0.0, -0.0], [-0.0, 0.0949, 0.126], [-0.0, 0.126, -0.8674]], "total_site_moment_bohr_magnetons": 0.0, "start_made_by": "relaxation in the learned potential PET-OMat", "start_angstrom": {"symbols": ["Al", "Al", "Al", "Al", "Al", "Al", "Al", "Al", "Al", "Al", "Al", "Al", "Al", "Al", "Al", "Al", "Al", "Al", "Al", "Al", "Al", "Al", "Al", "Al", "Al", "Al", "Al", "Al", "Al", "Al", "Al", "Na", "Al", "Al", "Al", "Al", "Al", "Al", "Al", "Al", "Al", "Al", "Al", "Al", "Al", "Al", "Al", "Al", "Al", "Al", "Al", "Al", "Al", "Al", "Al", "Al", "Al", "Al", "Al", "Al", "Al", "Al", "Al", "Al", "Al", "Al", "Al", "Al", "Al", "Al", "Al", "Al", "Al", "Al", "Al", "Al", "Al", "Al", "Al", "Al", "Al", "Al", "Al", "Al", "Al", "Al", "Al", "Al", "Al", "Al", "Al", "Al", "Al", "Al", "Al", "Al"], "cell": [[8.470856, 0.0, 0.0], [0.0, 8.470856, 0.0], [0.0, -1.976533, 22.169873]], "positions": [[0.699057, 6.183171, 17.336635], [2.109734, 0.139587, 16.932496], [0.695257, 1.988026, 18.593792], [2.109734, 4.417031, 19.041814], [0.693921, -1.56604, 19.876405], [2.109734, 0.689855, 20.545203], [0.690461, 3.080222, 21.133737], [2.109734, 5.434819, 21.726761], [0.706187, 1.275979, 0.412007], [2.109734, 3.627194, 0.966833], [0.631581, 6.04276, 1.500977], [2.109734, 8.231688, 2.296909], [0.716128, 2.246285, 3.116782], [2.109734, 4.933238, 3.38245], [0.690897, 6.389408, 5.363375], [2.109734, 0.396955, 4.888457], [0.698234, 2.511671, 16.013765], [2.109734, 4.81194, 15.416538], [0.696993, -1.257945, 14.792232], [2.109734, 1.047006, 14.131939], [0.69885, 3.415114, 13.393633], [2.109734, 5.769025, 12.802644], [0.69911, -0.364768, 12.134695], [2.109734, 1.989971, 11.464139], [0.699152, 4.365883, 10.783348], [2.109734, 6.686576, 10.125342], [0.697972, 0.558457, 9.510387], [2.109734, 2.954924, 8.821079], [0.690053, 5.27929, 8.066714], [2.109734, 7.590071, 7.477348], [0.648169, 1.469836, 6.952988], [2.109734, 3.639033, 5.77518], [3.520412, 6.183171, 17.336635], [4.934803, 0.138839, 16.937812], [3.524212, 1.988026, 18.593792], [4.936227, 4.419584, 19.033758], [3.525547, -1.56604, 19.876405], [4.930099, 0.702374, 20.568851], [3.529008, 3.080222, 21.133737], [4.95491, 5.440711, 21.713526], [3.513282, 1.275979, 0.412007], [4.939762, 3.612381, 1.035031], [3.587887, 6.04276, 1.500977], [4.943446, 8.306099, 2.256626], [3.50334, 2.246285, 3.116782], [4.884873, 4.658402, 3.620209], [3.528572, 6.389408, 5.363375], [4.923538, 0.333799, 4.854464], [3.521235, 2.511671, 16.013765], [4.932058, 4.812525, 15.414913], [3.522476, -1.257945, 14.792232], [4.934657, 1.046003, 14.137236], [3.520618, 3.415114, 13.393633], [4.932964, 5.770026, 12.795734], [3.520359, -0.364768, 12.134695], [4.932904, 1.980536, 11.479797], [3.520317, 4.365883, 10.783348], [4.928535, 6.68892, 10.114569], [3.521497, 0.558457, 9.510387], [4.935708, 2.943187, 8.86354], [3.529415, 5.27929, 8.066714], [4.951202, 7.619962, 7.465628], [3.5713, 1.469836, 6.952988], [5.003736, 3.837811, 6.181582], [6.345162, 6.181663, 17.330283], [7.755521, 0.138839, 16.937812], [6.345162, 1.990621, 18.608715], [7.754098, 4.419584, 19.033758], [6.345162, -1.54328, 19.860322], [7.760226, 0.702374, 20.568851], [6.345162, 3.083236, 21.17857], [7.735415, 5.440711, 21.713526], [6.345162, 1.295252, 0.411599], [7.750563, 3.612381, 1.035031], [6.345162, 5.997558, 1.656859], [7.746879, 8.306099, 2.256626], [6.345162, 2.24027, 3.239815], [7.805452, 4.658402, 3.620209], [6.345162, 6.370926, 5.321527], [7.766786, 0.333799, 4.854464], [6.345162, 2.512412, 16.02291], [7.758267, 4.812525, 15.414913], [6.345162, -1.258318, 14.787871], [7.755667, 1.046003, 14.137236], [6.345162, 3.415199, 13.403254], [7.757361, 5.770026, 12.795734], [6.345162, -0.364116, 12.125325], [7.757421, 1.980536, 11.479797], [6.345162, 4.363715, 10.794712], [7.761789, 6.68892, 10.114569], [6.345162, 0.571688, 9.480405], [7.754617, 2.943187, 8.86354], [6.345162, 5.300398, 8.116345], [7.739123, 7.619962, 7.465628], [6.345162, 1.528848, 6.861959], [7.686589, 3.837811, 6.181582]]}, "relaxed_by_dft_angstrom": {"symbols": ["Al", "Al", "Al", "Al", "Al", "Al", "Al", "Al", "Al", "Al", "Al", "Al", "Al", "Al", "Al", "Al", "Al", "Al", "Al", "Al", "Al", "Al", "Al", "Al", "Al", "Al", "Al", "Al", "Al", "Al", "Al", "Na", "Al", "Al", "Al", "Al", "Al", "Al", "Al", "Al", "Al", "Al", "Al", "Al", "Al", "Al", "Al", "Al", "Al", "Al", "Al", "Al", "Al", "Al", "Al", "Al", "Al", "Al", "Al", "Al", "Al", "Al", "Al", "Al", "Al", "Al", "Al", "Al", "Al", "Al", "Al", "Al", "Al", "Al", "Al", "Al", "Al", "Al", "Al", "Al", "Al", "Al", "Al", "Al", "Al", "Al", "Al", "Al", "Al", "Al", "Al", "Al", "Al", "Al", "Al", "Al"], "cell": [[8.470856, 0.0, 0.0], [0.0, 8.470856, 0.0], [0.0, -1.976533, 22.169873]], "positions": [[0.700122, 6.190701, 17.332596], [2.109734, 0.137853, 16.919277], [0.695908, 1.991589, 18.598084], [2.109734, 4.426269, 19.033598], [0.6961, -1.573734, 19.881343], [2.109734, 0.687075, 20.546766], [0.694704, 3.080766, 21.153335], [2.109734, 5.431115, 21.738575], [0.704132, 1.287925, 0.419437], [2.109734, 3.627168, 0.975738], [0.651758, 6.039832, 1.541926], [2.109734, 8.2699, 2.291231], [0.714355, 2.246837, 3.155393], [2.109734, 4.87471, 3.402588], [0.692837, 6.363962, 5.347308], [2.109734, 0.374871, 4.89514], [0.697481, 2.51466, 16.010887], [2.109734, 4.81352, 15.416715], [0.696401, -1.261932, 14.782582], [2.109734, 1.042779, 14.134359], [0.698807, 3.410417, 13.395302], [2.109734, 5.765777, 12.7958], [0.69991, -0.362983, 12.129845], [2.109734, 1.989428, 11.461796], [0.698556, 4.36354, 10.776888], [2.109734, 6.694106, 10.121261], [0.6996, 0.574558, 9.489129], [2.109734, 2.951214, 8.816057], [0.701579, 5.286018, 8.067737], [2.109734, 7.610672, 7.469947], [0.645971, 1.495029, 6.922137], [2.109734, 3.652793, 5.79267], [3.519346, 6.190701, 17.332596], [4.934478, 0.141846, 16.912888], [3.52356, 1.991589, 18.598084], [4.936486, 4.427385, 19.025677], [3.523368, -1.573734, 19.881343], [4.931882, 0.697309, 20.568321], [3.524764, 3.080766, 21.153335], [4.947226, 5.43249, 21.728574], [3.515336, 1.287925, 0.419437], [4.934193, 3.614469, 1.027394], [3.567711, 6.039832, 1.541926], [4.935737, 8.307507, 2.264168], [3.505113, 2.246837, 3.155393], [4.902674, 4.640144, 3.606546], [3.526632, 6.363962, 5.347308], [4.930899, 0.291545, 4.870511], [3.521988, 2.51466, 16.010887], [4.933434, 4.813717, 15.418762], [3.523067, -1.261932, 14.782582], [4.935154, 1.043954, 14.13646], [3.520661, 3.410417, 13.395302], [4.932564, 5.769261, 12.793123], [3.519558, -0.362983, 12.129845], [4.933112, 1.982588, 11.469162], [3.520912, 4.36354, 10.776888], [4.924588, 6.6985, 10.117205], [3.519869, 0.574558, 9.489129], [4.935073, 2.949524, 8.853043], [3.51789, 5.286018, 8.067737], [4.94288, 7.628811, 7.474006], [3.573497, 1.495029, 6.922137], [5.003257, 3.858478, 6.185957], [6.345162, 6.189734, 17.330374], [7.755847, 0.141846, 16.912888], [6.345162, 1.991319, 18.607534], [7.753838, 4.427385, 19.025677], [6.345162, -1.563364, 19.874857], [7.758442, 0.697309, 20.568321], [6.345162, 3.08198, 21.182083], [7.743099, 5.43249, 21.728574], [6.345162, 1.294443, 0.422512], [7.756131, 3.614469, 1.027394], [6.345162, 6.008308, 1.643637], [7.754588, 8.307507, 2.264168], [6.345162, 2.222282, 3.223844], [7.78765, 4.640144, 3.606546], [6.345162, 6.329749, 5.340161], [7.759426, 0.291545, 4.870511], [6.345162, 2.516357, 16.019228], [7.756891, 4.813717, 15.418762], [6.345162, -1.262268, 14.780687], [7.755171, 1.043954, 14.13646], [6.345162, 3.411372, 13.403956], [7.75776, 5.769261, 12.793123], [6.345162, -0.360154, 12.119619], [7.757213, 1.982588, 11.469162], [6.345162, 4.361527, 10.793233], [7.765736, 6.6985, 10.117205], [6.345162, 0.582978, 9.464909], [7.755252, 2.949524, 8.853043], [6.345162, 5.311483, 8.124168], [7.747445, 7.628811, 7.474006], [6.345162, 1.547579, 6.851332], [7.687068, 3.858478, 6.185957]]}}, {"cell": "Σ9(221) tilt boundary with one Na", "site": "in place of one Al, 0.5 Å from site 2, with like sites only 2.82 Å apart, 15 neighbours at 2.68–3.66 Å and the next at 4.27", "energy_from_the_grain_eV": -0.445, "k_mesh": [6, 6, 2], "energy_eV": -52821.494822561915, "stress_GPa": [[0.2079, -0.0, -0.0], [-0.0, 0.1794, -0.2288], [-0.0, -0.2288, -0.6973]], "total_site_moment_bohr_magnetons": 0.0, "start_made_by": "relaxation in the learned potential PET-OMat", "start_angstrom": {"symbols": ["Al", "Al", "Al", "Al", "Al", "Al", "Al", "Al", "Al", "Al", "Al", "Al", "Al", "Al", "Al", "Al", "Al", "Al", "Al", "Al", "Al", "Al", "Al", "Al", "Al", "Al", "Al", "Al", "Al", "Al", "Al", "Al", "Al", "Al", "Al", "Al", "Al", "Al", "Al", "Al", "Al", "Al", "Al", "Al", "Al", "Al", "Al", "Al", "Al", "Al", "Al", "Al", "Al", "Al", "Al", "Al", "Al", "Al", "Al", "Al", "Al", "Al", "Al", "Al", "Al", "Al", "Al", "Al", "Al", "Al", "Al", "Al", "Al", "Al", "Al", "Na", "Al", "Al", "Al", "Al", "Al", "Al", "Al", "Al", "Al", "Al", "Al", "Al", "Al", "Al", "Al", "Al", "Al", "Al", "Al", "Al"], "cell": [[8.470856, 0.0, 0.0], [0.0, 8.470856, 0.0], [0.0, -1.976533, 22.169873]], "positions": [[0.698626, 6.28487, 17.336843], [2.110947, 0.204272, 16.762869], [0.698329, 1.752477, 18.590063], [2.110022, 4.224522, 18.829423], [0.694374, -1.874693, 19.934244], [2.100256, 0.419305, 20.572536], [0.696417, 2.835059, 21.063964], [2.118908, 5.137747, 21.725164], [0.702415, 0.979368, 0.470394], [2.122922, 3.344263, 0.9932], [0.744524, 5.655739, 1.490836], [2.179583, 7.98508, 2.290009], [0.702623, 2.128966, 3.127225], [2.099954, 4.552713, 3.609577], [0.678254, 6.417059, 5.38286], [2.060679, 0.352362, 4.841127], [0.696664, 2.683407, 16.091679], [2.10885, 4.948469, 15.414151], [0.698516, -1.14561, 14.737666], [2.110547, 1.21549, 14.142502], [0.697879, 3.559054, 13.416933], [2.109659, 5.918468, 12.779564], [0.698789, -0.188133, 12.125504], [2.112137, 2.153554, 11.47018], [0.700441, 4.534049, 10.789063], [2.109483, 6.878659, 10.1167], [0.705355, 0.75228, 9.482236], [2.130477, 3.137009, 8.868327], [0.690543, 5.480651, 8.102849], [2.118028, 7.799016, 7.434745], [0.765567, 1.758275, 6.939692], [2.119294, 4.044954, 6.212318], [3.521543, 6.284723, 17.325798], [4.93214, 0.204272, 16.762869], [3.521543, 1.752205, 18.603396], [4.933064, 4.224522, 18.829423], [3.521543, -1.860714, 19.916856], [4.942831, 0.419305, 20.572536], [3.521543, 2.825215, 21.098296], [4.924178, 5.137747, 21.725164], [3.521543, 1.009154, 0.423791], [4.920164, 3.344263, 0.9932], [3.521543, 5.697015, 1.570075], [4.863503, 7.98508, 2.290009], [3.521543, 2.112941, 3.171675], [4.943133, 4.552713, 3.609577], [3.521543, 6.415963, 5.253458], [4.982407, 0.352362, 4.841127], [3.521543, 2.683992, 16.100724], [4.934237, 4.948469, 15.414151], [3.521543, -1.143896, 14.73359], [4.93254, 1.21549, 14.142502], [3.521543, 3.558987, 13.422598], [4.933427, 5.918468, 12.779564], [3.521543, -0.18364, 12.116787], [4.930949, 2.153554, 11.47018], [3.521543, 4.543957, 10.799409], [4.933604, 6.878659, 10.1167], [3.521543, 0.759373, 9.440377], [4.91261, 3.137009, 8.868327], [3.521543, 5.498116, 8.105143], [4.925059, 7.799016, 7.434745], [3.521543, 1.718654, 6.783936], [4.923792, 4.044954, 6.212318], [6.344461, 6.28487, 17.336843], [7.756971, 0.201725, 16.759475], [6.344757, 1.752477, 18.590063], [7.756971, 4.226236, 18.830253], [6.348712, -1.874693, 19.934244], [7.756971, 0.420977, 20.557456], [6.34667, 2.835059, 21.063964], [7.756971, 5.155425, 21.783485], [6.340672, 0.979368, 0.470394], [7.756971, 3.319076, 0.974777], [6.298563, 5.655739, 1.490836], [7.756971, 7.808322, 2.711584], [6.340464, 2.128966, 3.127225], [7.756971, 4.606885, 3.573584], [6.364833, 6.417059, 5.38286], [7.756971, 0.619127, 5.087655], [6.346423, 2.683407, 16.091679], [7.756971, 4.950881, 15.416406], [6.344571, -1.14561, 14.737666], [7.756971, 1.215036, 14.138644], [6.345208, 3.559054, 13.416933], [7.756971, 5.913767, 12.782666], [6.344297, -0.188133, 12.125504], [7.756971, 2.153578, 11.465214], [6.342646, 4.534049, 10.789063], [7.756971, 6.869798, 10.133942], [6.337732, 0.75228, 9.482236], [7.756971, 3.132115, 8.858334], [6.352544, 5.480651, 8.102849], [7.756971, 7.814657, 7.50774], [6.27752, 1.758275, 6.939692], [7.756971, 3.964958, 6.169098]]}, "relaxed_by_dft_angstrom": {"symbols": ["Al", "Al", "Al", "Al", "Al", "Al", "Al", "Al", "Al", "Al", "Al", "Al", "Al", "Al", "Al", "Al", "Al", "Al", "Al", "Al", "Al", "Al", "Al", "Al", "Al", "Al", "Al", "Al", "Al", "Al", "Al", "Al", "Al", "Al", "Al", "Al", "Al", "Al", "Al", "Al", "Al", "Al", "Al", "Al", "Al", "Al", "Al", "Al", "Al", "Al", "Al", "Al", "Al", "Al", "Al", "Al", "Al", "Al", "Al", "Al", "Al", "Al", "Al", "Al", "Al", "Al", "Al", "Al", "Al", "Al", "Al", "Al", "Al", "Al", "Al", "Na", "Al", "Al", "Al", "Al", "Al", "Al", "Al", "Al", "Al", "Al", "Al", "Al", "Al", "Al", "Al", "Al", "Al", "Al", "Al", "Al"], "cell": [[8.470856, 0.0, 0.0], [0.0, 8.470856, 0.0], [0.0, -1.976533, 22.169873]], "positions": [[0.698305, 6.293637, 17.332677], [2.110052, 0.217324, 16.801037], [0.696836, 1.767196, 18.608047], [2.108564, 4.227654, 18.816919], [0.695546, -1.873726, 19.93599], [2.100134, 0.418367, 20.566934], [0.697159, 2.843493, 21.079535], [2.114237, 5.141075, 21.729113], [0.696857, 0.98682, 0.4679], [2.11991, 3.354034, 0.981339], [0.745233, 5.670454, 1.509985], [2.181852, 8.003655, 2.283248], [0.703484, 2.100544, 3.138389], [2.106944, 4.515088, 3.594787], [0.679528, 6.41825, 5.344967], [2.071337, 0.336046, 4.846739], [0.696256, 2.686407, 16.10862], [2.109929, 4.947243, 15.419385], [0.698547, -1.136821, 14.746275], [2.109435, 1.21547, 14.148523], [0.697562, 3.560117, 13.420803], [2.111016, 5.920532, 12.783786], [0.698367, -0.188391, 12.125765], [2.111387, 2.152237, 11.467917], [0.699734, 4.532139, 10.788854], [2.110086, 6.878455, 10.11715], [0.702301, 0.752551, 9.469064], [2.125472, 3.130135, 8.858852], [0.693322, 5.4802, 8.108106], [2.112854, 7.794166, 7.438476], [0.747781, 1.75093, 6.902383], [2.113428, 4.043808, 6.207866], [3.521543, 6.296709, 17.322007], [4.933035, 0.217324, 16.801037], [3.521543, 1.768694, 18.620622], [4.934523, 4.227654, 18.816919], [3.521543, -1.867199, 19.913279], [4.942953, 0.418367, 20.566934], [3.521543, 2.836498, 21.109981], [4.928849, 5.141075, 21.729113], [3.521543, 1.016951, 0.407028], [4.923176, 3.354034, 0.981339], [3.521543, 5.714021, 1.578206], [4.861235, 8.003655, 2.283248], [3.521543, 2.070988, 3.15711], [4.936143, 4.515088, 3.594787], [3.521543, 6.407739, 5.270471], [4.971749, 0.336046, 4.846739], [3.521543, 2.681019, 16.107975], [4.933157, 4.947243, 15.419385], [3.521543, -1.135077, 14.743301], [4.933651, 1.21547, 14.148523], [3.521543, 3.559417, 13.420648], [4.932071, 5.920532, 12.783786], [3.521543, -0.184529, 12.11754], [4.931699, 2.152237, 11.467917], [3.521543, 4.538924, 10.791312], [4.933, 6.878455, 10.11715], [3.521543, 0.757268, 9.438266], [4.917614, 3.130135, 8.858852], [3.521543, 5.490994, 8.102107], [4.930232, 7.794166, 7.438476], [3.521543, 1.719099, 6.7832], [4.929659, 4.043808, 6.207866], [6.344781, 6.293637, 17.332677], [7.756971, 0.216563, 16.798472], [6.34625, 1.767196, 18.608047], [7.756971, 4.231541, 18.816497], [6.347541, -1.873726, 19.93599], [7.756971, 0.416649, 20.558591], [6.345927, 2.843493, 21.079535], [7.756971, 5.149674, 21.774241], [6.34623, 0.98682, 0.4679], [7.756971, 3.336339, 0.977797], [6.297853, 5.670454, 1.509985], [7.756971, 7.812126, 2.684688], [6.339602, 2.100544, 3.138389], [7.756971, 4.577807, 3.568206], [6.363559, 6.41825, 5.344967], [7.756971, 0.571635, 5.06028], [6.34683, 2.686407, 16.10862], [7.756971, 4.949451, 15.420791], [6.344539, -1.136821, 14.746275], [7.756971, 1.218273, 14.150081], [6.345524, 3.560117, 13.420803], [7.756971, 5.918909, 12.786604], [6.344719, -0.188391, 12.125765], [7.756971, 2.151847, 11.466115], [6.343353, 4.532139, 10.788854], [7.756971, 6.872526, 10.13167], [6.340786, 0.752551, 9.469064], [7.756971, 3.126771, 8.852709], [6.349765, 5.4802, 8.108106], [7.756971, 7.8035, 7.493359], [6.295305, 1.75093, 6.902383], [7.756971, 3.998705, 6.183099]]}}, {"cell": "clean Σ5(100) twist boundary", "dft_version": "0.2.0", "k_mesh": [6, 6, 3], "energy_eV": -54036.166328164334, "stress_GPa": [[-0.0822, -0.0, -0.0], [-0.0, -0.0822, -0.0], [-0.0, -0.0, 0.0607]], "total_site_moment_bohr_magnetons": 0.0, "start_made_by": "relaxation in the learned potential PET-OMat", "start_angstrom": {"symbols": ["Al", "Al", "Al", "Al", "Al", "Al", "Al", "Al", "Al", "Al", "Al", "Al", "Al", "Al", "Al", "Al", "Al", "Al", "Al", "Al", "Al", "Al", "Al", "Al", "Al", "Al", "Al", "Al", "Al", "Al", "Al", "Al", "Al", "Al", "Al", "Al", "Al", "Al", "Al", "Al", "Al", "Al", "Al", "Al", "Al", "Al", "Al", "Al", "Al", "Al", "Al", "Al", "Al", "Al", "Al", "Al", "Al", "Al", "Al", "Al", "Al", "Al", "Al", "Al", "Al", "Al", "Al", "Al", "Al", "Al", "Al", "Al", "Al", "Al", "Al", "Al", "Al", "Al", "Al", "Al", "Al", "Al", "Al", "Al", "Al", "Al", "Al", "Al", "Al", "Al", "Al", "Al", "Al", "Al", "Al", "Al", "Al", "Al", "Al", "Al"], "cell": [[8.470856, -2.823619, 0.0], [2.823619, 8.470856, 0.0], [0.0, 0.0, 20.58118]], "positions": [[8.517348, 2.844556, 16.66995], [2.781932, 2.82742, 16.66995], [2.834589, 5.615518, 16.66995], [8.473259, -2.81125, 16.311256], [8.464691, 0.056458, 16.66995], [9.920621, 4.264508, 18.564726], [4.254542, 4.212245, 18.564726], [7.044739, 1.459731, 18.564726], [1.37866, 1.407468, 18.564726], [9.885069, 1.424179, 18.669781], [8.473259, -2.81125, 0.010575], [8.441166, 0.01329, 0.010575], [8.47418, 2.868081, 0.010575], [2.8251, 2.803895, 0.010575], [2.858114, 5.658686, 0.010575], [1.37866, 1.407468, 2.037605], [9.885069, 1.424179, 1.93255], [9.920621, 4.264508, 2.037605], [4.254542, 4.212245, 2.037605], [7.044739, 1.459731, 2.037605], [2.781932, 2.82742, 3.932381], [2.834589, 5.615518, 3.932381], [5.64964, 2.835988, 4.291075], [8.464691, 0.056458, 3.932381], [8.517348, 2.844556, 3.932381], [3.141691, 6.536823, 14.222971], [8.15759, -0.864847, 14.222971], [7.596043, 3.151658, 14.222971], [9.885069, 1.424179, 14.581665], [3.703238, 2.520319, 14.222971], [7.943236, 1.160232, 12.328196], [1.678159, 2.305965, 12.328196], [9.621122, 3.366012, 12.328196], [3.356045, 4.511744, 12.328196], [5.64964, 2.835988, 12.22314], [9.885069, 1.424179, 10.301166], [3.654588, 2.527399, 10.301166], [3.13461, 6.488174, 10.301166], [8.16467, -0.816198, 10.301166], [7.644692, 3.144577, 10.301166], [3.356045, 4.511744, 8.274135], [8.473259, -2.81125, 8.379191], [7.943236, 1.160232, 8.274135], [1.678159, 2.305965, 8.274135], [9.621122, 3.366012, 8.274135], [8.15759, -0.864847, 6.37936], [7.596043, 3.151658, 6.37936], [9.885069, 1.424179, 6.020666], [3.703238, 2.520319, 6.37936], [3.141691, 6.536823, 6.37936], [2.870111, 0.020937, 16.66995], [8.42917, 5.651039, 16.66995], [5.658208, -0.03172, 16.66995], [5.64964, 2.835988, 16.311256], [5.641073, 5.703696, 16.66995], [4.273384, 1.44089, 18.564726], [7.078161, -1.434993, 18.564726], [4.22112, 7.106969, 18.564726], [7.025897, 4.231086, 18.564726], [4.237831, -1.39944, 18.669781], [5.64964, 2.835988, 0.010575], [5.617548, 5.660528, 0.010575], [2.826943, 0.044462, 0.010575], [8.472338, 5.627514, 0.010575], [5.681733, 0.011448, 0.010575], [7.025897, 4.231086, 2.037605], [4.237831, -1.39944, 1.93255], [4.273384, 1.44089, 2.037605], [7.078161, -1.434993, 2.037605], [4.22112, 7.106969, 2.037605], [8.42917, 5.651039, 3.932381], [5.658208, -0.03172, 3.932381], [0.002403, 0.012369, 4.291075], [5.641073, 5.703696, 3.932381], [2.870111, 0.020937, 3.932381], [5.96531, 0.889586, 14.222971], [5.333971, 4.782391, 14.222971], [1.948805, 0.328039, 14.222971], [4.237831, -1.39944, 14.581665], [9.350475, 5.343937, 14.222971], [5.119617, 6.80747, 12.328196], [7.325396, 5.129583, 12.328196], [3.973885, 0.542393, 12.328196], [6.179664, -1.135494, 12.328196], [0.002403, 0.012369, 12.22314], [4.237831, -1.39944, 10.301166], [9.301826, 5.351018, 10.301166], [5.958229, 0.840936, 10.301166], [5.341052, 4.83104, 10.301166], [1.997455, 0.320958, 10.301166], [6.179664, -1.135494, 8.274135], [5.64964, 2.835988, 8.379191], [5.119617, 6.80747, 8.274135], [7.325396, 5.129583, 8.274135], [3.973885, 0.542393, 8.274135], [5.333971, 4.782391, 6.37936], [1.948805, 0.328039, 6.37936], [4.237831, -1.39944, 6.020666], [9.350475, 5.343937, 6.37936], [5.96531, 0.889586, 6.37936]]}, "relaxed_by_dft_angstrom": {"symbols": ["Al", "Al", "Al", "Al", "Al", "Al", "Al", "Al", "Al", "Al", "Al", "Al", "Al", "Al", "Al", "Al", "Al", "Al", "Al", "Al", "Al", "Al", "Al", "Al", "Al", "Al", "Al", "Al", "Al", "Al", "Al", "Al", "Al", "Al", "Al", "Al", "Al", "Al", "Al", "Al", "Al", "Al", "Al", "Al", "Al", "Al", "Al", "Al", "Al", "Al", "Al", "Al", "Al", "Al", "Al", "Al", "Al", "Al", "Al", "Al", "Al", "Al", "Al", "Al", "Al", "Al", "Al", "Al", "Al", "Al", "Al", "Al", "Al", "Al", "Al", "Al", "Al", "Al", "Al", "Al", "Al", "Al", "Al", "Al", "Al", "Al", "Al", "Al", "Al", "Al", "Al", "Al", "Al", "Al", "Al", "Al", "Al", "Al", "Al", "Al"], "cell": [[8.470856, -2.823619, 0.0], [2.823619, 8.470856, 0.0], [0.0, 0.0, 20.58118]], "positions": [[8.516892, 2.835387, 16.662314], [2.782389, 2.836589, 16.662314], [2.825421, 5.615974, 16.662314], [8.473259, -2.811249, 16.359196], [8.47386, 0.056002, 16.662314], [9.909725, 4.260943, 18.573908], [4.250977, 4.223141, 18.573908], [7.048304, 1.448835, 18.573908], [1.389556, 1.411033, 18.573908], [9.885068, 1.424179, 18.658242], [8.473259, -2.811249, 0.010576], [8.453695, 0.012795, 0.010576], [8.473685, 2.855552, 0.010576], [2.825596, 2.816424, 0.010576], [2.845586, 5.659181, 0.010576], [1.389556, 1.411033, 2.028423], [9.885068, 1.424179, 1.944089], [9.909725, 4.260943, 2.028423], [4.250977, 4.223141, 2.028423], [7.048304, 1.448835, 2.028423], [2.782389, 2.836589, 3.940017], [2.825421, 5.615974, 3.940017], [5.64964, 2.835988, 4.243135], [8.47386, 0.056002, 3.940017], [8.516892, 2.835387, 3.940017], [3.134082, 6.541959, 14.230607], [8.165199, -0.869983, 14.230607], [7.590907, 3.144048, 14.230607], [9.885068, 1.424179, 14.533725], [3.708374, 2.527928, 14.230607], [7.933846, 1.153654, 12.319013], [1.684737, 2.296575, 12.319013], [9.614544, 3.375401, 12.319013], [3.365435, 4.518322, 12.319013], [5.64964, 2.835988, 12.234679], [9.885068, 1.424179, 10.301166], [3.66171, 2.53772, 10.301166], [3.12429, 6.495295, 10.301166], [8.174991, -0.823319, 10.301166], [7.637571, 3.134256, 10.301166], [3.365435, 4.518322, 8.283318], [8.473259, -2.811249, 8.367652], [7.933846, 1.153654, 8.283318], [1.684737, 2.296575, 8.283318], [9.614544, 3.375401, 8.283318], [8.165199, -0.869983, 6.371724], [7.590907, 3.144048, 6.371724], [9.885068, 1.424179, 6.068606], [3.708374, 2.527928, 6.371724], [3.134082, 6.541959, 6.371724], [2.869654, 0.011768, 16.662314], [8.429627, 5.660208, 16.662314], [5.649039, -0.031263, 16.662314], [5.64964, 2.835988, 16.359196], [5.650242, 5.703239, 16.662314], [4.262487, 1.437325, 18.573908], [7.074596, -1.424096, 18.573908], [4.224685, 7.096072, 18.573908], [7.036793, 4.234651, 18.573908], [4.237831, -1.39944, 18.658242], [5.64964, 2.835988, 0.010576], [5.630077, 5.660033, 0.010576], [2.826447, 0.031933, 0.010576], [8.472833, 5.640043, 0.010576], [5.669204, 0.011943, 0.010576], [7.036793, 4.234651, 2.028423], [4.237831, -1.39944, 1.944089], [4.262487, 1.437325, 2.028423], [7.074596, -1.424096, 2.028423], [4.224685, 7.096072, 2.028423], [8.429627, 5.660208, 3.940017], [5.649039, -0.031263, 3.940017], [0.002403, 0.01237, 4.243135], [5.650242, 5.703239, 3.940017], [2.869654, 0.011768, 3.940017], [5.957701, 0.894722, 14.230607], [5.34158, 4.777254, 14.230607], [1.943669, 0.32043, 14.230607], [4.237831, -1.39944, 14.533725], [9.355611, 5.351546, 14.230607], [5.110227, 6.800892, 12.319013], [7.331974, 5.120194, 12.319013], [3.967307, 0.551783, 12.319013], [6.189053, -1.128916, 12.319013], [0.002403, 0.01237, 12.234679], [4.237831, -1.39944, 10.301166], [9.308947, 5.361338, 10.301166], [5.947909, 0.848057, 10.301166], [5.351372, 4.823919, 10.301166], [1.990334, 0.310638, 10.301166], [6.189053, -1.128916, 8.283318], [5.64964, 2.835988, 8.367652], [5.110227, 6.800892, 8.283318], [7.331974, 5.120194, 8.283318], [3.967307, 0.551783, 8.283318], [5.34158, 4.777254, 6.371724], [1.943669, 0.32043, 6.371724], [4.237831, -1.39944, 6.068606], [9.355611, 5.351546, 6.371724], [5.957701, 0.894722, 6.371724]]}}, {"cell": "Σ5(100) twist boundary with one Na", "site": "in place of one Al, 0.0 Å from site 2, 12 neighbours at 2.95–3.01 Å and the next at 3.95", "energy_from_the_grain_eV": -0.544, "k_mesh": [6, 6, 3], "energy_eV": -54983.8109591818, "stress_GPa": [[-0.6308, -0.0, 0.0], [-0.0, -0.6308, 0.0], [0.0, 0.0, -0.4355]], "total_site_moment_bohr_magnetons": 0.0, "start_made_by": "relaxation in the learned potential PET-OMat", "start_angstrom": {"symbols": ["Al", "Al", "Al", "Al", "Al", "Al", "Al", "Al", "Al", "Al", "Al", "Al", "Al", "Al", "Al", "Al", "Al", "Al", "Al", "Al", "Al", "Al", "Al", "Al", "Al", "Al", "Al", "Al", "Al", "Al", "Al", "Al", "Al", "Al", "Al", "Al", "Al", "Al", "Al", "Al", "Al", "Al", "Al", "Al", "Al", "Al", "Al", "Al", "Al", "Al", "Al", "Al", "Al", "Al", "Al", "Al", "Al", "Al", "Al", "Al", "Al", "Al", "Al", "Al", "Al", "Al", "Al", "Al", "Al", "Al", "Al", "Al", "Na", "Al", "Al", "Al", "Al", "Al", "Al", "Al", "Al", "Al", "Al", "Al", "Al", "Al", "Al", "Al", "Al", "Al", "Al", "Al", "Al", "Al", "Al", "Al", "Al", "Al", "Al", "Al"], "cell": [[8.470856, -2.823619, 0.0], [2.823619, 8.470856, 0.0], [0.0, 0.0, 20.58118]], "positions": [[8.520259, 2.836761, 16.658153], [2.780457, 2.842153, 16.658153], [2.828671, 5.615932, 16.657319], [8.473976, -2.807781, 16.357863], [8.472045, 0.06298, 16.657319], [9.911509, 4.260264, 18.560372], [4.256023, 4.226584, 18.56203], [7.044693, 1.452329, 18.56203], [1.389207, 1.418648, 18.560372], [9.885786, 1.427647, 18.648966], [8.473976, -2.807781, -0.029379], [8.448592, 0.025165, -0.015475], [8.466677, 2.85474, -0.005271], [2.834038, 2.824172, -0.005271], [2.852124, 5.653749, -0.015475], [1.411277, 1.435817, 1.978584], [9.885786, 1.427647, 1.919895], [9.889439, 4.243095, 1.978584], [4.250463, 4.204105, 2.028141], [7.050253, 1.474808, 2.028141], [2.759584, 2.788345, 3.965166], [2.815744, 5.523974, 3.939906], [5.650358, 2.839457, 4.249196], [8.484972, 0.154938, 3.939906], [8.541132, 2.890568, 3.965166], [3.136275, 6.546725, 14.235494], [8.164441, -0.867811, 14.235494], [7.590798, 3.149446, 14.23604], [9.885786, 1.427647, 14.530411], [3.709917, 2.529467, 14.23604], [7.936669, 1.156008, 12.33213], [1.685034, 2.298925, 12.330368], [9.615681, 3.379989, 12.330368], [3.364046, 4.522905, 12.33213], [5.650358, 2.839457, 12.25031], [9.885786, 1.427647, 10.321671], [3.662866, 2.535341, 10.327636], [3.122008, 6.503766, 10.317207], [8.178707, -0.824853, 10.317207], [7.637849, 3.143573, 10.327636], [3.376505, 4.5204, 8.318547], [8.473976, -2.807781, 8.357466], [7.92421, 1.158514, 8.318547], [1.690491, 2.30949, 8.315121], [9.610224, 3.369423, 8.315121], [8.154202, -0.813315, 6.413898], [7.582357, 3.122061, 6.397229], [9.885786, 1.427647, 6.118041], [3.718358, 2.556853, 6.397229], [3.146514, 6.492229, 6.413898], [2.873881, 0.01777, 16.657319], [8.426834, 5.661144, 16.657319], [5.647661, -0.030444, 16.658153], [5.650358, 2.839457, 16.359256], [5.653054, 5.709357, 16.658153], [4.26323, 1.445123, 18.56203], [7.071166, -1.421694, 18.560372], [4.229549, 7.100608, 18.560372], [7.037484, 4.233791, 18.56203], [4.238548, -1.395971, 18.648966], [5.650358, 2.839457, -0.001011], [5.635074, 5.655778, -0.005271], [2.836066, 0.041223, -0.015475], [8.46465, 5.637691, -0.015475], [5.665641, 0.023136, -0.005271], [7.015005, 4.239352, 2.028141], [4.238548, -1.395971, 1.919895], [4.285709, 1.439562, 2.028141], [7.053997, -1.399624, 1.978584], [4.246718, 7.078538, 1.978584], [8.334876, 5.674071, 3.939906], [5.701468, -0.051317, 3.965166], [0.00312, 0.015838, 4.208145], [5.599247, 5.73023, 3.965166], [2.965839, 0.004842, 3.939906], [5.960347, 0.899017, 14.23604], [5.340368, 4.779897, 14.23604], [1.94309, 0.325375, 14.235494], [4.238548, -1.395971, 14.530411], [9.357624, 5.353539, 14.235494], [5.109825, 6.804781, 12.330368], [7.333806, 5.125769, 12.33213], [3.966909, 0.553146, 12.33213], [6.190889, -1.125867, 12.330368], [0.00312, 0.015838, 12.24862], [4.238548, -1.395971, 10.321671], [9.314666, 5.367806, 10.317207], [5.954475, 0.851964, 10.327636], [5.346241, 4.826949, 10.327636], [1.986049, 0.311108, 10.317207], [6.180324, -1.12041, 8.315121], [5.650358, 2.839457, 8.396048], [5.12039, 6.799323, 8.315121], [7.3313, 5.113309, 8.318547], [3.969415, 0.565605, 8.318547], [5.367754, 4.771456, 6.397229], [1.997586, 0.335613, 6.413898], [4.238548, -1.395971, 6.118041], [9.303128, 5.3433, 6.413898], [5.932961, 0.907458, 6.397229]]}, "relaxed_by_dft_angstrom": {"symbols": ["Al", "Al", "Al", "Al", "Al", "Al", "Al", "Al", "Al", "Al", "Al", "Al", "Al", "Al", "Al", "Al", "Al", "Al", "Al", "Al", "Al", "Al", "Al", "Al", "Al", "Al", "Al", "Al", "Al", "Al", "Al", "Al", "Al", "Al", "Al", "Al", "Al", "Al", "Al", "Al", "Al", "Al", "Al", "Al", "Al", "Al", "Al", "Al", "Al", "Al", "Al", "Al", "Al", "Al", "Al", "Al", "Al", "Al", "Al", "Al", "Al", "Al", "Al", "Al", "Al", "Al", "Al", "Al", "Al", "Al", "Al", "Al", "Na", "Al", "Al", "Al", "Al", "Al", "Al", "Al", "Al", "Al", "Al", "Al", "Al", "Al", "Al", "Al", "Al", "Al", "Al", "Al", "Al", "Al", "Al", "Al", "Al", "Al", "Al", "Al"], "cell": [[8.470856, -2.823619, 0.0], [2.823619, 8.470856, 0.0], [0.0, 0.0, 20.58118]], "positions": [[8.520062, 2.838643, 16.659648], [2.780654, 2.840271, 16.659648], [2.8272, 5.617617, 16.658839], [8.473976, -2.807781, 16.356708], [8.473516, 0.061296, 16.658839], [9.912587, 4.264382, 18.564042], [4.254349, 4.225756, 18.563232], [7.046366, 1.453157, 18.563232], [1.388128, 1.414531, 18.564042], [9.885786, 1.427647, 18.648923], [8.473976, -2.807781, -0.001562], [8.452674, 0.022169, -0.010342], [8.470378, 2.861369, -0.004953], [2.830337, 2.817545, -0.004953], [2.848041, 5.656744, -0.010342], [1.407144, 1.429761, 1.994648], [9.885786, 1.427647, 1.924983], [9.893571, 4.249153, 1.994648], [4.256777, 4.216247, 2.022543], [7.043938, 1.462667, 2.022543], [2.771534, 2.818256, 3.94383], [2.828586, 5.554793, 3.936594], [5.650358, 2.839457, 4.252034], [8.472129, 0.124121, 3.936594], [8.529182, 2.860657, 3.94383], [3.137871, 6.547385, 14.236704], [8.162844, -0.868472, 14.236704], [7.591927, 3.150047, 14.23559], [9.885786, 1.427647, 14.535814], [3.708789, 2.528867, 14.23559], [7.93573, 1.156239, 12.331449], [1.682979, 2.301977, 12.333395], [9.617736, 3.376936, 12.333395], [3.364985, 4.522674, 12.331449], [5.650358, 2.839457, 12.251593], [9.885786, 1.427647, 10.316971], [3.66423, 2.537275, 10.323553], [3.122086, 6.501357, 10.319794], [8.178629, -0.822444, 10.319794], [7.636485, 3.141638, 10.323553], [3.370286, 4.51502, 8.309842], [8.473976, -2.807781, 8.367455], [7.930429, 1.163894, 8.309842], [1.693685, 2.304344, 8.312272], [9.60703, 3.374569, 8.312272], [8.173028, -0.812118, 6.424758], [7.588475, 3.13185, 6.387372], [9.885786, 1.427647, 6.095004], [3.71224, 2.547064, 6.387372], [3.127688, 6.491032, 6.424758], [2.872197, 0.016299, 16.658839], [8.428518, 5.662615, 16.658839], [5.649544, -0.030247, 16.659648], [5.650358, 2.839457, 16.355997], [5.651172, 5.709161, 16.659648], [4.264058, 1.443449, 18.563232], [7.075283, -1.422773, 18.564042], [4.225432, 7.101686, 18.564042], [7.036657, 4.235465, 18.563232], [4.238548, -1.395971, 18.648923], [5.650358, 2.839457, 0.000327], [5.628446, 5.659477, -0.004953], [2.83307, 0.03714, -0.010342], [8.467645, 5.641773, -0.010342], [5.67227, 0.019436, -0.004953], [7.027148, 4.233037, 2.022543], [4.238548, -1.395971, 1.924983], [4.273568, 1.445876, 2.022543], [7.060053, -1.403757, 1.994648], [4.240662, 7.08267, 1.994648], [8.365694, 5.661228, 3.936594], [5.671558, -0.039367, 3.94383], [0.00312, 0.015838, 4.251569], [5.629157, 5.718281, 3.94383], [2.935022, 0.017685, 3.936594], [5.960948, 0.897888, 14.23559], [5.339768, 4.781026, 14.23559], [1.942429, 0.32697, 14.236704], [4.238548, -1.395971, 14.535814], [9.358286, 5.351943, 14.236704], [5.112878, 6.806835, 12.333395], [7.333575, 5.124829, 12.331449], [3.96714, 0.554084, 12.331449], [6.187837, -1.127922, 12.333395], [0.00312, 0.015838, 12.249934], [4.238548, -1.395971, 10.316971], [9.312258, 5.367728, 10.319794], [5.952539, 0.853329, 10.323553], [5.348176, 4.825584, 10.323553], [1.988457, 0.311186, 10.319794], [6.18547, -1.117216, 8.312272], [5.650358, 2.839457, 8.386183], [5.115245, 6.796129, 8.312272], [7.325921, 5.119528, 8.309842], [3.974794, 0.559386, 8.309842], [5.357964, 4.777574, 6.387372], [1.998783, 0.316787, 6.424758], [4.238548, -1.395971, 6.095004], [9.301933, 5.362127, 6.424758], [5.942751, 0.901339, 6.387372]]}}, {"cell": "Σ5(100) twist boundary with one Na", "site": "in place of one Al, 0.4 Å from site 1, with like sites only 2.62 Å apart, 12 neighbours at 2.74–3.42 Å and the next at 3.73", "energy_from_the_grain_eV": -0.216, "k_mesh": [6, 6, 3], "energy_eV": -54983.48176853826, "stress_GPa": [[-0.6284, -0.0508, 0.2016], [-0.0508, -0.502, -0.4222], [0.2016, -0.4222, -0.4612]], "total_site_moment_bohr_magnetons": 0.0, "start_made_by": "relaxation in the learned potential PET-OMat", "start_angstrom": {"symbols": ["Al", "Al", "Al", "Al", "Al", "Al", "Al", "Al", "Al", "Al", "Al", "Al", "Al", "Al", "Al", "Al", "Al", "Al", "Al", "Al", "Al", "Al", "Al", "Al", "Al", "Al", "Al", "Al", "Al", "Al", "Al", "Al", "Al", "Al", "Al", "Al", "Al", "Al", "Al", "Al", "Al", "Al", "Al", "Al", "Al", "Al", "Na", "Al", "Al", "Al", "Al", "Al", "Al", "Al", "Al", "Al", "Al", "Al", "Al", "Al", "Al", "Al", "Al", "Al", "Al", "Al", "Al", "Al", "Al", "Al", "Al", "Al", "Al", "Al", "Al", "Al", "Al", "Al", "Al", "Al", "Al", "Al", "Al", "Al", "Al", "Al", "Al", "Al", "Al", "Al", "Al", "Al", "Al", "Al", "Al", "Al", "Al", "Al", "Al", "Al"], "cell": [[8.470856, -2.823619, 0.0], [2.823619, 8.470856, 0.0], [0.0, 0.0, 20.58118]], "positions": [[8.57018, 2.704491, 16.680923], [2.840623, 2.694167, 16.667932], [2.936212, 5.494601, 16.588777], [8.481554, -2.880089, 16.398511], [8.582341, -0.0584, 16.701547], [9.998296, 4.11836, 18.552727], [4.328207, 4.093243, 18.562866], [7.119368, 1.301567, 18.570866], [1.472155, 1.266909, 18.592721], [9.994285, 1.30126, 18.643002], [8.562847, -2.951764, -0.004145], [8.558512, -0.130558, -0.002521], [8.572203, 2.691489, -0.007529], [2.936986, 2.643786, -0.018927], [2.952745, 5.51564, -0.011856], [1.494057, 1.231362, 1.999394], [10.038137, 1.25391, 1.90159], [10.063302, 4.099981, 1.985553], [4.330823, 4.064868, 2.008672], [7.11905, 1.253553, 1.990353], [2.822469, 2.672991, 3.948194], [3.012401, 5.491592, 4.034372], [5.573151, 2.591368, 4.055023], [8.594308, -0.095499, 3.889656], [8.690642, 2.6195, 3.7651], [3.037056, 6.66703, 14.227676], [8.065249, -0.734493, 14.25423], [7.538916, 3.305083, 14.324433], [9.825306, 1.473725, 14.514185], [3.662857, 2.684357, 14.213069], [7.842795, 1.31044, 12.360073], [1.603832, 2.436554, 12.349927], [9.518788, 3.516595, 12.341862], [3.275309, 4.671227, 12.315123], [5.587085, 3.005711, 12.270109], [9.78006, 1.567671, 10.336114], [3.587591, 2.702318, 10.326651], [3.014619, 6.675097, 10.329135], [8.096716, -0.640781, 10.334223], [7.542624, 3.302988, 10.339803], [3.223784, 4.690006, 8.355033], [8.415849, -2.604394, 8.388803], [7.830005, 1.333646, 8.303468], [1.610978, 2.442261, 8.288109], [9.488804, 3.578331, 8.336471], [8.078568, -0.643371, 6.381613], [7.488715, 3.427965, 6.100511], [9.900937, 1.438213, 6.057428], [3.709524, 2.692089, 6.400704], [2.919806, 6.714979, 6.406475], [2.923365, -0.119772, 16.679415], [8.487936, 5.5205, 16.66726], [5.758005, -0.153832, 16.591723], [5.656489, 2.76831, 16.400386], [5.760372, 5.590471, 16.7013], [4.351029, 1.284805, 18.552804], [7.148478, -1.553012, 18.567306], [4.298546, 6.953191, 18.568722], [7.117901, 4.090964, 18.593525], [4.343433, -1.527232, 18.648965], [5.722597, 2.677383, -0.008914], [5.734496, 5.511272, 0.005377], [2.916851, -0.150286, 0.001036], [8.573571, 5.486801, 0.003849], [5.754851, -0.147753, 0.008817], [7.13616, 4.049392, 1.977674], [4.359041, -1.566067, 1.976393], [4.329418, 1.229188, 2.017784], [7.168112, -1.574182, 2.016888], [4.349297, 6.910167, 2.0354], [8.56516, 5.451109, 3.915998], [5.791879, -0.233624, 4.044992], [0.062248, -0.081378, 4.178322], [5.81583, 5.469143, 3.939904], [2.943312, -0.174091, 3.949531], [5.860969, 1.020654, 14.231645], [5.23917, 4.915834, 14.254227], [1.893757, 0.480438, 14.322484], [4.178149, -1.348291, 14.510998], [9.310221, 5.5065, 14.212179], [5.022057, 6.961056, 12.356627], [7.248964, 5.26, 12.347808], [3.87289, 0.700363, 12.342653], [6.101939, -0.973828, 12.31712], [-0.053547, 0.175809, 12.267808], [4.128007, -1.243188, 10.336527], [9.235912, 5.53175, 10.350074], [5.845692, 1.03253, 10.341461], [5.245797, 5.004869, 10.33599], [1.904028, 0.483712, 10.336642], [6.105358, -0.933841, 8.395373], [5.57016, 3.035712, 8.376631], [4.96838, 7.002557, 8.308477], [7.223628, 5.315938, 8.339402], [3.842449, 0.70819, 8.318422], [5.078773, 5.037395, 6.415031], [1.882112, 0.493068, 6.296264], [4.141089, -1.390265, 6.132315], [9.335564, 5.670958, 6.43626], [5.789702, 0.959589, 6.419959]]}, "relaxed_by_dft_angstrom": {"symbols": ["Al", "Al", "Al", "Al", "Al", "Al", "Al", "Al", "Al", "Al", "Al", "Al", "Al", "Al", "Al", "Al", "Al", "Al", "Al", "Al", "Al", "Al", "Al", "Al", "Al", "Al", "Al", "Al", "Al", "Al", "Al", "Al", "Al", "Al", "Al", "Al", "Al", "Al", "Al", "Al", "Al", "Al", "Al", "Al", "Al", "Al", "Na", "Al", "Al", "Al", "Al", "Al", "Al", "Al", "Al", "Al", "Al", "Al", "Al", "Al", "Al", "Al", "Al", "Al", "Al", "Al", "Al", "Al", "Al", "Al", "Al", "Al", "Al", "Al", "Al", "Al", "Al", "Al", "Al", "Al", "Al", "Al", "Al", "Al", "Al", "Al", "Al", "Al", "Al", "Al", "Al", "Al", "Al", "Al", "Al", "Al", "Al", "Al", "Al", "Al"], "cell": [[8.470856, -2.823619, 0.0], [2.823619, 8.470856, 0.0], [0.0, 0.0, 20.58118]], "positions": [[8.571516, 2.71343, 16.669164], [2.842426, 2.699391, 16.673946], [2.927746, 5.490449, 16.60839], [8.506347, -2.894064, 16.391711], [8.572411, -0.059203, 16.692683], [9.996366, 4.114222, 18.55865], [4.333762, 4.089369, 18.572188], [7.121611, 1.309731, 18.563198], [1.47085, 1.264326, 18.586019], [9.98063, 1.296909, 18.649202], [8.566911, -2.96808, 0.005222], [8.548474, -0.135548, -0.002586], [8.564143, 2.699537, -0.00534], [2.92548, 2.655104, -0.003733], [2.944712, 5.514952, -0.000758], [1.488026, 1.241268, 1.999994], [10.013404, 1.260457, 1.912282], [10.037971, 4.090094, 2.003881], [4.33858, 4.073989, 2.015282], [7.123926, 1.258988, 1.99202], [2.829498, 2.670792, 3.933833], [2.991571, 5.471163, 4.023871], [5.612431, 2.60732, 4.075112], [8.575348, -0.109804, 3.893768], [8.660753, 2.615168, 3.797521], [3.046932, 6.660621, 14.238535], [8.069331, -0.741515, 14.24229], [7.533822, 3.303017, 14.30739], [9.821316, 1.505832, 14.51735], [3.650992, 2.67736, 14.211407], [7.844514, 1.307999, 12.354827], [1.602192, 2.436662, 12.337306], [9.525033, 3.51812, 12.341004], [3.273923, 4.668429, 12.320273], [5.583456, 2.990469, 12.263128], [9.782139, 1.576675, 10.331432], [3.583912, 2.692315, 10.322018], [3.020128, 6.662072, 10.328303], [8.091333, -0.649025, 10.324439], [7.550497, 3.294198, 10.325526], [3.234034, 4.686784, 8.346538], [8.412065, -2.626681, 8.393486], [7.838301, 1.331711, 8.283635], [1.602647, 2.444209, 8.300211], [9.510022, 3.562137, 8.310957], [8.078479, -0.669679, 6.390309], [7.485243, 3.459862, 6.12782], [9.872839, 1.478718, 6.08745], [3.67847, 2.701171, 6.40149], [2.963519, 6.714975, 6.397604], [2.922528, -0.112356, 16.669602], [8.490002, 5.520265, 16.670949], [5.750698, -0.156675, 16.608742], [5.688061, 2.754893, 16.395492], [5.749835, 5.585823, 16.696941], [4.34478, 1.289399, 18.559191], [7.154718, -1.559644, 18.571791], [4.303813, 6.955549, 18.567588], [7.121226, 4.090264, 18.588658], [4.333657, -1.52903, 18.649731], [5.731829, 2.677996, -0.000976], [5.725951, 5.512761, 0.007183], [2.916194, -0.132437, 0.004026], [8.565913, 5.483689, 0.005484], [5.754167, -0.143989, 0.002715], [7.130886, 4.059241, 1.998163], [4.346017, -1.565735, 1.968594], [4.338304, 1.244473, 2.016749], [7.164674, -1.587592, 2.013482], [4.335723, 6.926638, 2.046103], [8.56279, 5.448323, 3.921454], [5.774441, -0.236551, 4.023271], [0.083142, -0.101768, 4.189999], [5.806764, 5.493383, 3.951412], [2.949225, -0.153789, 3.952039], [5.87192, 1.016286, 14.24266], [5.244216, 4.906614, 14.24662], [1.888598, 0.473997, 14.302851], [4.181288, -1.320258, 14.51871], [9.3012, 5.499582, 14.21197], [5.020628, 6.952738, 12.353228], [7.249476, 5.262036, 12.340658], [3.88105, 0.695265, 12.344307], [6.100739, -0.974844, 12.320202], [-0.062725, 0.165471, 12.258898], [4.136658, -1.242534, 10.330699], [9.230688, 5.527281, 10.332257], [5.853879, 1.015854, 10.32918], [5.248525, 4.990403, 10.332233], [1.911079, 0.472822, 10.333333], [6.100234, -0.939034, 8.356489], [5.568638, 3.016206, 8.376741], [4.990165, 6.998945, 8.311335], [7.227856, 5.310502, 8.33538], [3.864463, 0.712426, 8.298453], [5.095323, 5.038493, 6.429003], [1.877105, 0.502317, 6.310978], [4.151473, -1.316674, 6.145752], [9.327256, 5.646511, 6.438895], [5.825124, 0.990614, 6.395402]]}}, {"cell": "Σ5(100) twist boundary with one Na", "site": "in place of one Al, 0.0 Å from site 5, 12 neighbours at 2.87–2.88 Å and the next at 3.95", "energy_from_the_grain_eV": 0.017, "k_mesh": [6, 6, 3], "energy_eV": -54983.247100797795, "stress_GPa": [[-0.6122, -0.0, -0.0], [-0.0, -0.6122, -0.0], [-0.0, -0.0, -0.5084]], "total_site_moment_bohr_magnetons": 0.0, "start_made_by": "relaxation in the learned potential PET-OMat", "start_angstrom": {"symbols": ["Al", "Al", "Al", "Al", "Al", "Al", "Al", "Al", "Al", "Al", "Na", "Al", "Al", "Al", "Al", "Al", "Al", "Al", "Al", "Al", "Al", "Al", "Al", "Al", "Al", "Al", "Al", "Al", "Al", "Al", "Al", "Al", "Al", "Al", "Al", "Al", "Al", "Al", "Al", "Al", "Al", "Al", "Al", "Al", "Al", "Al", "Al", "Al", "Al", "Al", "Al", "Al", "Al", "Al", "Al", "Al", "Al", "Al", "Al", "Al", "Al", "Al", "Al", "Al", "Al", "Al", "Al", "Al", "Al", "Al", "Al", "Al", "Al", "Al", "Al", "Al", "Al", "Al", "Al", "Al", "Al", "Al", "Al", "Al", "Al", "Al", "Al", "Al", "Al", "Al", "Al", "Al", "Al", "Al", "Al", "Al", "Al", "Al", "Al", "Al"], "cell": [[8.470856, -2.823619, 0.0], [2.823619, 8.470856, 0.0], [0.0, 0.0, 20.58118]], "positions": [[8.511354, 2.836534, 16.640096], [2.789363, 2.84238, 16.640096], [2.831565, 5.598588, 16.620309], [8.473976, -2.807781, 16.314814], [8.469151, 0.080325, 16.620309], [9.893516, 4.243137, 18.513427], [4.251724, 4.213395, 18.563341], [7.048993, 1.465519, 18.563341], [1.4072, 1.435776, 18.513427], [9.885786, 1.427647, 18.629127], [8.473976, -2.807781, 0.015318], [8.453792, 0.099364, 0.015318], [8.497249, 2.885854, 0.015318], [2.803467, 2.793059, 0.015318], [2.846924, 5.57955, 0.015318], [1.4072, 1.435776, 2.098388], [9.885786, 1.427647, 1.982688], [9.893516, 4.243137, 2.098388], [4.251724, 4.213395, 2.048475], [7.048993, 1.465519, 2.048475], [2.789363, 2.84238, 3.971718], [2.831565, 5.598588, 3.991505], [5.650358, 2.839457, 4.264551], [8.469151, 0.080325, 3.991505], [8.511354, 2.836534, 3.971718], [3.1323, 6.547742, 14.205889], [8.168416, -0.868829, 14.205889], [7.589318, 3.156507, 14.219408], [9.885786, 1.427647, 14.510314], [3.711398, 2.522407, 14.219408], [7.936011, 1.16069, 12.313375], [1.687619, 2.300674, 12.31022], [9.613096, 3.37824, 12.31022], [3.364705, 4.518224, 12.313375], [5.650358, 2.839457, 12.232318], [9.885786, 1.427647, 10.305908], [3.664059, 2.53973, 10.305908], [3.12515, 6.494518, 10.305908], [8.175566, -0.815604, 10.305908], [7.636657, 3.139184, 10.305908], [3.364705, 4.518224, 8.29844], [8.473976, -2.807781, 8.391551], [7.936011, 1.16069, 8.29844], [1.687619, 2.300674, 8.301595], [9.613096, 3.37824, 8.301595], [8.168416, -0.868829, 6.405925], [7.589318, 3.156507, 6.392406], [9.885786, 1.427647, 6.101502], [3.711398, 2.522407, 6.392406], [3.1323, 6.547742, 6.405925], [2.891225, 0.020663, 16.620309], [8.40949, 5.65825, 16.620309], [5.647434, -0.021538, 16.640096], [5.650358, 2.839457, 16.347265], [5.653282, 5.700452, 16.640096], [4.27642, 1.440823, 18.563341], [7.054039, -1.403701, 18.513427], [4.246677, 7.082615, 18.513427], [7.024295, 4.238091, 18.563341], [4.238548, -1.395971, 18.629127], [5.650358, 2.839457, 0.015318], [5.603961, 5.686349, 0.015318], [2.910265, 0.036022, 0.015318], [8.390451, 5.642891, 0.015318], [5.696755, -0.007435, 0.015318], [7.024295, 4.238091, 2.048475], [4.238548, -1.395971, 1.982688], [4.27642, 1.440823, 2.048475], [7.054039, -1.403701, 2.098388], [4.246677, 7.082615, 2.098388], [8.40949, 5.65825, 3.991505], [5.647434, -0.021538, 3.971718], [0.00312, 0.015838, 4.297001], [5.653282, 5.700452, 3.971718], [2.891225, 0.020663, 3.991505], [5.967408, 0.900497, 14.219408], [5.333308, 4.778417, 14.219408], [1.942072, 0.321399, 14.205889], [4.238548, -1.395971, 14.510314], [9.358642, 5.357514, 14.205889], [5.111574, 6.802195, 12.31022], [7.329124, 5.12511, 12.313375], [3.971591, 0.553805, 12.313375], [6.18914, -1.123281, 12.31022], [0.00312, 0.015838, 12.220265], [4.238548, -1.395971, 10.305908], [9.305418, 5.364664, 10.305908], [5.950086, 0.853157, 10.305908], [5.350629, 4.825757, 10.305908], [1.995297, 0.31425, 10.305908], [6.18914, -1.123281, 8.301595], [5.650358, 2.839457, 8.379497], [5.111574, 6.802195, 8.301595], [7.329124, 5.12511, 8.29844], [3.971591, 0.553805, 8.29844], [5.333308, 4.778417, 6.392406], [1.942072, 0.321399, 6.405925], [4.238548, -1.395971, 6.101502], [9.358642, 5.357514, 6.405925], [5.967408, 0.900497, 6.392406]]}, "relaxed_by_dft_angstrom": {"symbols": ["Al", "Al", "Al", "Al", "Al", "Al", "Al", "Al", "Al", "Al", "Na", "Al", "Al", "Al", "Al", "Al", "Al", "Al", "Al", "Al", "Al", "Al", "Al", "Al", "Al", "Al", "Al", "Al", "Al", "Al", "Al", "Al", "Al", "Al", "Al", "Al", "Al", "Al", "Al", "Al", "Al", "Al", "Al", "Al", "Al", "Al", "Al", "Al", "Al", "Al", "Al", "Al", "Al", "Al", "Al", "Al", "Al", "Al", "Al", "Al", "Al", "Al", "Al", "Al", "Al", "Al", "Al", "Al", "Al", "Al", "Al", "Al", "Al", "Al", "Al", "Al", "Al", "Al", "Al", "Al", "Al", "Al", "Al", "Al", "Al", "Al", "Al", "Al", "Al", "Al", "Al", "Al", "Al", "Al", "Al", "Al", "Al", "Al", "Al", "Al"], "cell": [[8.470856, -2.823619, 0.0], [2.823619, 8.470856, 0.0], [0.0, 0.0, 20.58118]], "positions": [[8.509644, 2.84231, 16.648984], [2.791072, 2.836604, 16.648984], [2.825935, 5.60297, 16.639576], [8.473976, -2.807781, 16.337979], [8.47478, 0.075944, 16.639576], [9.887066, 4.250409, 18.528089], [4.251557, 4.213504, 18.570621], [7.049159, 1.46541, 18.570621], [1.41365, 1.428505, 18.528089], [9.885786, 1.427647, 18.643268], [8.473976, -2.807781, 0.015318], [8.458941, 0.07701, 0.015318], [8.485315, 2.8832, 0.015318], [2.815401, 2.795714, 0.015318], [2.841774, 5.601904, 0.015318], [1.41365, 1.428505, 2.083726], [9.885786, 1.427647, 1.968547], [9.887066, 4.250409, 2.083726], [4.251557, 4.213504, 2.041194], [7.049159, 1.46541, 2.041194], [2.791072, 2.836604, 3.962832], [2.825935, 5.60297, 3.972239], [5.650358, 2.839457, 4.263801], [8.47478, 0.075944, 3.972239], [8.509644, 2.84231, 3.962832], [3.134489, 6.548037, 14.219526], [8.166227, -0.869123, 14.219526], [7.590972, 3.151136, 14.220635], [9.885786, 1.427647, 14.524886], [3.709744, 2.527778, 14.220635], [7.936795, 1.156755, 12.317799], [1.683779, 2.301153, 12.317309], [9.616936, 3.377761, 12.317309], [3.363921, 4.522159, 12.317799], [5.650358, 2.839457, 12.231574], [9.885786, 1.427647, 10.305908], [3.661409, 2.541165, 10.305908], [3.127627, 6.497016, 10.305908], [8.173089, -0.818102, 10.305908], [7.639307, 3.137749, 10.305908], [3.363921, 4.522159, 8.294016], [8.473976, -2.807781, 8.385367], [7.936795, 1.156755, 8.294016], [1.683779, 2.301153, 8.294506], [9.616936, 3.377761, 8.294506], [8.166227, -0.869123, 6.392289], [7.590972, 3.151136, 6.39118], [9.885786, 1.427647, 6.086929], [3.709744, 2.527778, 6.39118], [3.134489, 6.548037, 6.392289], [2.886845, 0.015034, 16.639576], [8.413871, 5.663879, 16.639576], [5.653211, -0.019829, 16.648984], [5.650358, 2.839457, 16.348014], [5.647505, 5.698743, 16.648984], [4.276311, 1.440656, 18.570621], [7.06131, -1.397251, 18.528089], [4.239406, 7.076165, 18.528089], [7.024405, 4.238258, 18.570621], [4.238548, -1.395971, 18.643268], [5.650358, 2.839457, 0.015318], [5.606615, 5.674414, 0.015318], [2.887911, 0.030873, 0.015318], [8.412805, 5.64804, 0.015318], [5.694101, 0.0045, 0.015318], [7.024405, 4.238258, 2.041194], [4.238548, -1.395971, 1.968547], [4.276311, 1.440656, 2.041194], [7.06131, -1.397251, 2.083726], [4.239406, 7.076165, 2.083726], [8.413871, 5.663879, 3.972239], [5.653211, -0.019829, 3.962832], [0.00312, 0.015838, 4.273836], [5.647505, 5.698743, 3.962832], [2.886845, 0.015034, 3.972239], [5.962037, 0.898843, 14.220635], [5.338679, 4.780071, 14.220635], [1.941778, 0.323588, 14.219526], [4.238548, -1.395971, 14.524886], [9.358938, 5.355326, 14.219526], [5.112054, 6.806035, 12.317309], [7.33306, 5.125894, 12.317799], [3.967656, 0.55302, 12.317799], [6.188662, -1.127122, 12.317309], [0.00312, 0.015838, 12.226448], [4.238548, -1.395971, 10.305908], [9.307917, 5.362188, 10.305908], [5.94865, 0.850508, 10.305908], [5.352066, 4.828406, 10.305908], [1.992799, 0.316726, 10.305908], [6.188662, -1.127122, 8.294506], [5.650358, 2.839457, 8.380241], [5.112054, 6.806035, 8.294506], [7.33306, 5.125894, 8.294016], [3.967656, 0.55302, 8.294016], [5.338679, 4.780071, 6.39118], [1.941778, 0.323588, 6.392289], [4.238548, -1.395971, 6.086929], [9.358938, 5.355326, 6.392289], [5.962037, 0.898843, 6.39118]]}}], "run_times": ["r²SCAN equation of state in the DFT code (1 atoms): 5 s on 16 vCPUs (AMD EPYC).", "vibrations with the learned potential PET-OMat (108 atoms): 67 s on 16 vCPUs (Intel Xeon).", "search for sites, and vibrations, with the learned potential PET-OMat, 4 runs (88 to 108 atoms): 81 to 387 s each on 16 vCPUs (AMD EPYC, Intel Xeon).", "r²SCAN relaxation, 14 runs (88 to 108 atoms): 35 to 706 s each on 16 vCPUs (AMD EPYC, Intel Xeon).", "search for the boundary's structure with the learned potential PET-OMat, 3 runs (88 to 100 atoms): 37 to 52 s each on 16 vCPUs (Intel Xeon)."]}